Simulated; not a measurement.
{"series": "XPS shifts: added H atoms in amorphous Ga–Zn oxide (Ga:Zn = 1:1)", "what_changes": "the site", "about": "These values are gathered from the members' own records, and the series may have further members that aren't given here. A pair of members is compared in the methods that have both. The methods disagree on it if two put it in opposite orders, each by more than any stated margin, and it's otherwise too close to tell if one is within that margin. Signs are counted likewise. A percentage is null where the mean size is within the margin. Agreement between methods doesn't show that they're right.", "quantities": [{"quantity": "the change from the perfect film in the mean initial-state shift of the O within 4 Å of the defect at charge −1, in eV", "methods_and_checks": ["Plane-wave PAW DFT in VASP 6.6.1, with the potentials In_d, Ga_d_GW, Zn, O and H, at 450 eV, in a periodic amorphous cell of about 72 metal atoms, made self-consistent at the one k-point (¼, ¼, ¼). Each run begins with a rough one in PBEsol, which in a charged cell gives a BRMIX warning, as it starts from neutral atoms. Every run is a single point at a structure that r²SCAN relaxed in our DFT code, in a cell that a learned potential had quenched. A defect's structure is a minimum from a search about one site. It needn't be the lowest there, nor its charge the stable one. The cell has one defect for about 100 O, and a uniform background cancels any charge. Its O are matched to the perfect film's by the least movement, which also names any vacant site, and a distance from the defect is from the nearest of that site and its H. r²SCAN and LAK are meta-GGAs, and HSE06 is a screened hybrid. A shift is a core electron's binding energy, as XPS sees it, less its element's mean in the perfect cell. An initial-state shift has no hole, and is that of the depth of r²SCAN's 1s level, for the metals too. A shift with the hole comes from the cost in total energy of taking an electron from one atom's O 1s, In 3d, Ga 2p or Zn 2p shell and out of the cell, while the valence electrons relax, without spin, and the atoms and the other core electrons are held. That cost less the 1s level's depth is set against its mean over eight O, or two atoms of that metal, drawn at random from the perfect cell, and the difference is added to the initial-state shift. A defect's cell is aligned with the perfect one on the levels of the half of the atoms that lie furthest from the defect. The atoms described are any hydroxyl's O, the nearest metal to any H on metal and, where electrons are trapped, the nearby metal or pair of metals whose spheres gain most s electrons in r²SCAN. Beside an H, those must also match the metals that hold the electrons in our DFT code. If that leaves no O or no metal, the most changed one is added, which is that within 4 Å whose 1s level the defect moves most, up or down. In, Ga and Zn count as bonded to O within 2.65, 2.35 and 2.5 Å, and to H within 2.45, 2.2 and 2.25, and H to O within 1.3. An initial-state shift can have the wrong sign beside a defect: in our first 450 or so defects, r²SCAN's hole added 0.4 to 1.0 eV at a hydroxyl, and took 0.3 to 1.0 eV from a metal with trapped electrons, 0.2 ± 0.1 from a hydride's metal and 0.1 ± 0.2 from an O beside a vacancy. Beside a charged defect that was alone, with no free carriers, the shifts would be roughly 0.2 eV higher for each positive charge and lower for each negative one, which can be 100% of them, and that isn't added. The few drawn atoms leave the zero of the shifts with a hole unsure by about 0.04 eV, or 8% of a shift of 0.5 eV. In five defects' cells, a cutoff of 600 eV or four k-points moved r²SCAN's shifts by at most 0.01 eV, or 2% of their mean size. Between gases, such shifts were within about 5% of those of PySCF with all electrons, though each metal had only two or three gases. No larger cell was tried, and no second code has repeated a film. Against hydroxyls' measured O 1s shifts in eight crystalline hydroxides and oxyhydroxides, r²SCAN's were 14% (0.16 eV) off on average, mostly too small, which passes our bar of 25%. LAK's and HSE06's were 12% off. In amorphous InGaZnO₄, ZnGa₂O₄ and ZnAl₂O₄, seven separations of O 1s from a metal's line, less the same in that metal's own oxide, were 92% (0.23 eV) off in r²SCAN, which misses that bar, though the sources themselves scatter by 0.1 to 0.3 eV. The shifts of metal–metal bonds in GaSe and InSe had the right sign and were 33% too small, but are too few for a test. No shift at a vacancy or a hydride was checked."], "members": [{"member": "cell 1, site 110", "note": "Its form leaves a lasting rearrangement of the film. Its form is of a sort that usually isn't the lowest at this charge.", "r²SCAN": -0.02}, {"member": "cell 1, site 118", "note": "Its form is of a sort that usually isn't the lowest at this charge."}, {"member": "cell 1, site 138", "note": "Its form is of a sort that usually isn't the lowest at this charge.", "r²SCAN": -0.1}, {"member": "cell 1, site 151", "note": "Its form is of a sort that usually isn't the lowest at this charge.", "r²SCAN": -0.07}, {"member": "cell 2, site 102", "note": "Its form is of a sort that usually isn't the lowest at this charge.", "r²SCAN": -0.06}, {"member": "cell 2, site 115", "note": "Its form is of a sort that usually isn't the lowest at this charge.", "r²SCAN": -0.19}, {"member": "cell 2, site 155", "note": "Its form is of a sort that usually isn't the lowest at this charge.", "r²SCAN": -0.05}, {"member": "cell 2, site 98", "note": "Its form is of a sort that usually isn't the lowest at this charge.", "r²SCAN": -0.16}, {"member": "cell 3, site 128", "note": "Its form is of a sort that usually isn't the lowest at this charge.", "r²SCAN": -0.25}, {"member": "cell 3, site 78", "note": "Its form is of a sort that usually isn't the lowest at this charge.", "r²SCAN": 0.0}, {"member": "cell 3, site 80", "note": "Its form is of a sort that usually isn't the lowest at this charge.", "r²SCAN": -0.24}, {"member": "cell 3, site 89", "note": "Its form leaves a lasting rearrangement of the film. Its form is of a sort that usually isn't the lowest at this charge.", "r²SCAN": -0.11}, {"member": "cell 4, site 106", "note": "Its form is of a sort that usually isn't the lowest at this charge.", "r²SCAN": -0.15}, {"member": "cell 4, site 148", "note": "Its form leaves a lasting rearrangement of the film. Its form is of a sort that usually isn't the lowest at this charge.", "r²SCAN": -0.13}, {"member": "cell 4, site 72", "note": "Its form leaves a lasting rearrangement of the film. Its form is of a sort that usually isn't the lowest at this charge.", "r²SCAN": 0.0}, {"member": "cell 4, site 82", "note": "Its form leaves a lasting rearrangement of the film. Its form is of a sort that usually isn't the lowest at this charge.", "r²SCAN": -0.2}, {"member": "cell 5, site 101", "note": "Its form leaves a lasting rearrangement of the film. Its form is of a sort that usually isn't the lowest at this charge.", "r²SCAN": 0.05}, {"member": "cell 5, site 148", "note": "Its form is of a sort that usually isn't the lowest at this charge.", "r²SCAN": -0.14}, {"member": "cell 5, site 79", "note": "Its form leaves a lasting rearrangement of the film. Its form is of a sort that usually isn't the lowest at this charge.", "r²SCAN": 0.0}, {"member": "cell 5, site 85", "note": "Its form is of a sort that usually isn't the lowest at this charge. Its form relaxes to another structure in HSE06.", "r²SCAN": -0.04}, {"member": "cell 6, site 107", "note": "Its form is of a sort that usually isn't the lowest at this charge.", "r²SCAN": -0.29}, {"member": "cell 6, site 135", "note": "Its form lies over another that a wider search found at its site. Its form is of a sort that usually isn't the lowest at this charge.", "r²SCAN": -0.28}, {"member": "cell 6, site 135, from a later search", "note": "Its form is of a sort that usually isn't the lowest at this charge.", "r²SCAN": -0.17}, {"member": "cell 6, site 87", "note": "Its form is of a sort that usually isn't the lowest at this charge.", "r²SCAN": -0.09}, {"member": "cell 6, site 89", "note": "Its form is of a sort that usually isn't the lowest at this charge.", "r²SCAN": -0.24}, {"member": "cell 7, site 116", "note": "Its form is of a sort that usually isn't the lowest at this charge.", "r²SCAN": -0.17}, {"member": "cell 7, site 150", "note": "Its form is of a sort that usually isn't the lowest at this charge.", "r²SCAN": -0.29}, {"member": "cell 7, site 82", "note": "Its form is of a sort that usually isn't the lowest at this charge.", "r²SCAN": -0.21}, {"member": "cell 7, site 87", "note": "Its form leaves a lasting rearrangement of the film. Its form is of a sort that usually isn't the lowest at this charge.", "r²SCAN": -0.14}, {"member": "cell 8, site 138", "note": "Its form is of a sort that usually isn't the lowest at this charge.", "r²SCAN": -0.04}, {"member": "cell 8, site 152", "note": "Its form is of a sort that usually isn't the lowest at this charge.", "r²SCAN": -0.1}, {"member": "cell 8, site 161", "note": "Its form lies over another that a wider search found at its site. Its form is of a sort that usually isn't the lowest at this charge.", "r²SCAN": -0.27}, {"note": "Its form leaves a lasting rearrangement of the film. Its form is of a sort that usually isn't the lowest at this charge.", "r²SCAN": -0.09}, {"member": "cell 8, site 98", "note": "Its form is of a sort that usually isn't the lowest at this charge.", "r²SCAN": -0.27}]}, {"quantity": "the change from the perfect film in the number of the cell's O with an initial-state shift of over +0.8 eV at charge −1", "methods_and_checks": ["Plane-wave PAW DFT in VASP 6.6.1, with the potentials In_d, Ga_d_GW, Zn, O and H, at 450 eV, in a periodic amorphous cell of about 72 metal atoms, made self-consistent at the one k-point (¼, ¼, ¼). Each run begins with a rough one in PBEsol, which in a charged cell gives a BRMIX warning, as it starts from neutral atoms. Every run is a single point at a structure that r²SCAN relaxed in our DFT code, in a cell that a learned potential had quenched. A defect's structure is a minimum from a search about one site. It needn't be the lowest there, nor its charge the stable one. The cell has one defect for about 100 O, and a uniform background cancels any charge. Its O are matched to the perfect film's by the least movement, which also names any vacant site, and a distance from the defect is from the nearest of that site and its H. r²SCAN and LAK are meta-GGAs, and HSE06 is a screened hybrid. A shift is a core electron's binding energy, as XPS sees it, less its element's mean in the perfect cell. An initial-state shift has no hole, and is that of the depth of r²SCAN's 1s level, for the metals too. A shift with the hole comes from the cost in total energy of taking an electron from one atom's O 1s, In 3d, Ga 2p or Zn 2p shell and out of the cell, while the valence electrons relax, without spin, and the atoms and the other core electrons are held. That cost less the 1s level's depth is set against its mean over eight O, or two atoms of that metal, drawn at random from the perfect cell, and the difference is added to the initial-state shift. A defect's cell is aligned with the perfect one on the levels of the half of the atoms that lie furthest from the defect. The atoms described are any hydroxyl's O, the nearest metal to any H on metal and, where electrons are trapped, the nearby metal or pair of metals whose spheres gain most s electrons in r²SCAN. Beside an H, those must also match the metals that hold the electrons in our DFT code. If that leaves no O or no metal, the most changed one is added, which is that within 4 Å whose 1s level the defect moves most, up or down. In, Ga and Zn count as bonded to O within 2.65, 2.35 and 2.5 Å, and to H within 2.45, 2.2 and 2.25, and H to O within 1.3. An initial-state shift can have the wrong sign beside a defect: in our first 450 or so defects, r²SCAN's hole added 0.4 to 1.0 eV at a hydroxyl, and took 0.3 to 1.0 eV from a metal with trapped electrons, 0.2 ± 0.1 from a hydride's metal and 0.1 ± 0.2 from an O beside a vacancy. Beside a charged defect that was alone, with no free carriers, the shifts would be roughly 0.2 eV higher for each positive charge and lower for each negative one, which can be 100% of them, and that isn't added. The few drawn atoms leave the zero of the shifts with a hole unsure by about 0.04 eV, or 8% of a shift of 0.5 eV. In five defects' cells, a cutoff of 600 eV or four k-points moved r²SCAN's shifts by at most 0.01 eV, or 2% of their mean size. Between gases, such shifts were within about 5% of those of PySCF with all electrons, though each metal had only two or three gases. No larger cell was tried, and no second code has repeated a film. Against hydroxyls' measured O 1s shifts in eight crystalline hydroxides and oxyhydroxides, r²SCAN's were 14% (0.16 eV) off on average, mostly too small, which passes our bar of 25%. LAK's and HSE06's were 12% off. In amorphous InGaZnO₄, ZnGa₂O₄ and ZnAl₂O₄, seven separations of O 1s from a metal's line, less the same in that metal's own oxide, were 92% (0.23 eV) off in r²SCAN, which misses that bar, though the sources themselves scatter by 0.1 to 0.3 eV. The shifts of metal–metal bonds in GaSe and InSe had the right sign and were 33% too small, but are too few for a test. No shift at a vacancy or a hydride was checked."], "members": [{"member": "cell 1, site 110", "note": "Its form leaves a lasting rearrangement of the film. Its form is of a sort that usually isn't the lowest at this charge.", "r²SCAN": -1.0}, {"member": "cell 1, site 118", "note": "Its form is of a sort that usually isn't the lowest at this charge.", "r²SCAN": 0.0}, {"member": "cell 1, site 138", "note": "Its form is of a sort that usually isn't the lowest at this charge.", "r²SCAN": -1.0}, {"member": "cell 1, site 151", "note": "Its form is of a sort that usually isn't the lowest at this charge.", "r²SCAN": -1.0}, {"member": "cell 2, site 102", "note": "Its form is of a sort that usually isn't the lowest at this charge.", "r²SCAN": -2.0}, {"member": "cell 2, site 115", "note": "Its form is of a sort that usually isn't the lowest at this charge.", "r²SCAN": -2.0}, {"member": "cell 2, site 155", "note": "Its form is of a sort that usually isn't the lowest at this charge.", "r²SCAN": -1.0}, {"member": "cell 2, site 98", "note": "Its form is of a sort that usually isn't the lowest at this charge.", "r²SCAN": -2.0}, {"member": "cell 3, site 128", "note": "Its form is of a sort that usually isn't the lowest at this charge.", "r²SCAN": -1.0}, {"member": "cell 3, site 78", "note": "Its form is of a sort that usually isn't the lowest at this charge.", "r²SCAN": -3.0}, {"member": "cell 3, site 80", "note": "Its form is of a sort that usually isn't the lowest at this charge.", "r²SCAN": -1.0}, {"member": "cell 3, site 89", "note": "Its form leaves a lasting rearrangement of the film. Its form is of a sort that usually isn't the lowest at this charge.", "r²SCAN": -2.0}, {"member": "cell 4, site 106", "note": "Its form is of a sort that usually isn't the lowest at this charge.", "r²SCAN": -2.0}, {"member": "cell 4, site 148", "note": "Its form leaves a lasting rearrangement of the film. Its form is of a sort that usually isn't the lowest at this charge.", "r²SCAN": -2.0}, {"member": "cell 4, site 72", "note": "Its form leaves a lasting rearrangement of the film. Its form is of a sort that usually isn't the lowest at this charge.", "r²SCAN": 0.0}, {"member": "cell 4, site 82", "note": "Its form leaves a lasting rearrangement of the film. Its form is of a sort that usually isn't the lowest at this charge.", "r²SCAN": -1.0}, {"member": "cell 5, site 101", "note": "Its form leaves a lasting rearrangement of the film. Its form is of a sort that usually isn't the lowest at this charge.", "r²SCAN": 0.0}, {"member": "cell 5, site 148", "note": "Its form is of a sort that usually isn't the lowest at this charge.", "r²SCAN": 0.0}, {"member": "cell 5, site 79", "note": "Its form leaves a lasting rearrangement of the film. Its form is of a sort that usually isn't the lowest at this charge.", "r²SCAN": 0.0}, {"member": "cell 5, site 85", "note": "Its form is of a sort that usually isn't the lowest at this charge. Its form relaxes to another structure in HSE06.", "r²SCAN": -1.0}, {"member": "cell 6, site 107", "note": "Its form is of a sort that usually isn't the lowest at this charge.", "r²SCAN": -1.0}, {"member": "cell 6, site 135", "note": "Its form lies over another that a wider search found at its site. Its form is of a sort that usually isn't the lowest at this charge.", "r²SCAN": 2.0}, {"member": "cell 6, site 135, from a later search", "note": "Its form is of a sort that usually isn't the lowest at this charge.", "r²SCAN": -1.0}, {"member": "cell 6, site 87", "note": "Its form is of a sort that usually isn't the lowest at this charge.", "r²SCAN": 1.0}, {"member": "cell 6, site 89", "note": "Its form is of a sort that usually isn't the lowest at this charge.", "r²SCAN": 0.0}, {"member": "cell 7, site 116", "note": "Its form is of a sort that usually isn't the lowest at this charge.", "r²SCAN": 0.0}, {"member": "cell 7, site 150", "note": "Its form is of a sort that usually isn't the lowest at this charge.", "r²SCAN": 0.0}, {"member": "cell 7, site 82", "note": "Its form is of a sort that usually isn't the lowest at this charge.", "r²SCAN": 0.0}, {"member": "cell 7, site 87", "note": "Its form leaves a lasting rearrangement of the film. Its form is of a sort that usually isn't the lowest at this charge.", "r²SCAN": 0.0}, {"member": "cell 8, site 138", "note": "Its form is of a sort that usually isn't the lowest at this charge.", "r²SCAN": 0.0}, {"member": "cell 8, site 152", "note": "Its form is of a sort that usually isn't the lowest at this charge.", "r²SCAN": 0.0}, {"member": "cell 8, site 161", "note": "Its form lies over another that a wider search found at its site. Its form is of a sort that usually isn't the lowest at this charge.", "r²SCAN": -2.0}, {"note": "Its form leaves a lasting rearrangement of the film. Its form is of a sort that usually isn't the lowest at this charge.", "r²SCAN": -2.0}, {"member": "cell 8, site 98", "note": "Its form is of a sort that usually isn't the lowest at this charge.", "r²SCAN": 0.0}]}, {"quantity": "the change from the perfect film in the mean initial-state shift of the O other than a hydroxyl's within 4 Å of the defect at charge −1 (with two electrons trapped on metals), in eV", "methods_and_checks": ["Plane-wave PAW DFT in VASP 6.6.1, with the potentials In_d, Ga_d_GW, Zn, O and H, at 450 eV, in a periodic amorphous cell of about 72 metal atoms, made self-consistent at the one k-point (¼, ¼, ¼). Each run begins with a rough one in PBEsol, which in a charged cell gives a BRMIX warning, as it starts from neutral atoms. Every run is a single point at a structure that r²SCAN relaxed in our DFT code, in a cell that a learned potential had quenched. A defect's structure is a minimum from a search about one site. It needn't be the lowest there, nor its charge the stable one. The cell has one defect for about 100 O, and a uniform background cancels any charge. Its O are matched to the perfect film's by the least movement, which also names any vacant site, and a distance from the defect is from the nearest of that site and its H. r²SCAN and LAK are meta-GGAs, and HSE06 is a screened hybrid. A shift is a core electron's binding energy, as XPS sees it, less its element's mean in the perfect cell. An initial-state shift has no hole, and is that of the depth of r²SCAN's 1s level, for the metals too. A shift with the hole comes from the cost in total energy of taking an electron from one atom's O 1s, In 3d, Ga 2p or Zn 2p shell and out of the cell, while the valence electrons relax, without spin, and the atoms and the other core electrons are held. That cost less the 1s level's depth is set against its mean over eight O, or two atoms of that metal, drawn at random from the perfect cell, and the difference is added to the initial-state shift. A defect's cell is aligned with the perfect one on the levels of the half of the atoms that lie furthest from the defect. The atoms described are any hydroxyl's O, the nearest metal to any H on metal and, where electrons are trapped, the nearby metal or pair of metals whose spheres gain most s electrons in r²SCAN. Beside an H, those must also match the metals that hold the electrons in our DFT code. If that leaves no O or no metal, the most changed one is added, which is that within 4 Å whose 1s level the defect moves most, up or down. In, Ga and Zn count as bonded to O within 2.65, 2.35 and 2.5 Å, and to H within 2.45, 2.2 and 2.25, and H to O within 1.3. An initial-state shift can have the wrong sign beside a defect: in our first 450 or so defects, r²SCAN's hole added 0.4 to 1.0 eV at a hydroxyl, and took 0.3 to 1.0 eV from a metal with trapped electrons, 0.2 ± 0.1 from a hydride's metal and 0.1 ± 0.2 from an O beside a vacancy. Beside a charged defect that was alone, with no free carriers, the shifts would be roughly 0.2 eV higher for each positive charge and lower for each negative one, which can be 100% of them, and that isn't added. The few drawn atoms leave the zero of the shifts with a hole unsure by about 0.04 eV, or 8% of a shift of 0.5 eV. In five defects' cells, a cutoff of 600 eV or four k-points moved r²SCAN's shifts by at most 0.01 eV, or 2% of their mean size. Between gases, such shifts were within about 5% of those of PySCF with all electrons, though each metal had only two or three gases. No larger cell was tried, and no second code has repeated a film. Against hydroxyls' measured O 1s shifts in eight crystalline hydroxides and oxyhydroxides, r²SCAN's were 14% (0.16 eV) off on average, mostly too small, which passes our bar of 25%. LAK's and HSE06's were 12% off. In amorphous InGaZnO₄, ZnGa₂O₄ and ZnAl₂O₄, seven separations of O 1s from a metal's line, less the same in that metal's own oxide, were 92% (0.23 eV) off in r²SCAN, which misses that bar, though the sources themselves scatter by 0.1 to 0.3 eV. The shifts of metal–metal bonds in GaSe and InSe had the right sign and were 33% too small, but are too few for a test. No shift at a vacancy or a hydride was checked."], "members": [{"member": "cell 1, site 110", "note": "Its form leaves a lasting rearrangement of the film. Its form is of a sort that in HSE06 is almost never as stable as charge +1, except in Ga-rich films with no In.", "r²SCAN": -0.16}, {"member": "cell 1, site 118", "note": "Its form lies over another that a wider search found at its site. Its form is of a sort that in HSE06 is almost never as stable as charge +1, except in Ga-rich films with no In.", "r²SCAN": -0.13}, {"member": "cell 1, site 138", "note": "Its form is shallow in r²SCAN, and may ionise in a larger cell. Its form leaves a lasting rearrangement of the film. Its form is of a sort that in HSE06 is almost never as stable as charge +1, except in Ga-rich films with no In.", "r²SCAN": -0.1}, {"member": "cell 1, site 151", "note": "Its form leaves a lasting rearrangement of the film. Its form is of a sort that in HSE06 is almost never as stable as charge +1, except in Ga-rich films with no In.", "r²SCAN": -0.02}, {"member": "cell 2, site 102", "note": "Its form leaves a lasting rearrangement of the film. Its form is of a sort that in HSE06 is almost never as stable as charge +1, except in Ga-rich films with no In.", "r²SCAN": -0.01}, {"member": "cell 2, site 115", "note": "Its form is shallow in r²SCAN, and may ionise in a larger cell. Its form leaves a lasting rearrangement of the film. Its form lies over another that a wider search found at its site. Its form is of a sort that in HSE06 is almost never as stable as charge +1, except in Ga-rich films with no In.", "r²SCAN": -0.03}, {"member": "cell 2, site 155", "note": "Its form leaves a lasting rearrangement of the film. Its form is of a sort that in HSE06 is almost never as stable as charge +1, except in Ga-rich films with no In.", "r²SCAN": 0.12}, {"member": "cell 2, site 98", "note": "Its form leaves a lasting rearrangement of the film. Its form is of a sort that in HSE06 is almost never as stable as charge +1, except in Ga-rich films with no In.", "r²SCAN": -0.12}, {"member": "cell 3, site 128", "note": "Its form leaves a lasting rearrangement of the film. Its form is of a sort that in HSE06 is almost never as stable as charge +1, except in Ga-rich films with no In.", "r²SCAN": 0.08}, {"member": "cell 3, site 78", "note": "Its form leaves a lasting rearrangement of the film. Its form is of a sort that in HSE06 is almost never as stable as charge +1, except in Ga-rich films with no In.", "r²SCAN": 0.12}, {"member": "cell 3, site 80", "note": "Its form is of a sort that in HSE06 is almost never as stable as charge +1, except in Ga-rich films with no In.", "r²SCAN": -0.11}, {"member": "cell 3, site 89", "note": "Its form leaves a lasting rearrangement of the film. Its form is of a sort that in HSE06 is almost never as stable as charge +1, except in Ga-rich films with no In.", "r²SCAN": 0.0}, {"member": "cell 4, site 106", "note": "Its form lies over another that a wider search found at its site. Its form is of a sort that in HSE06 is almost never as stable as charge +1, except in Ga-rich films with no In.", "r²SCAN": -0.2}, {"member": "cell 4, site 148", "note": "Its form leaves a lasting rearrangement of the film. Its form is of a sort that in HSE06 is almost never as stable as charge +1, except in Ga-rich films with no In.", "r²SCAN": 0.01}, {"member": "cell 4, site 72", "note": "Its form leaves a lasting rearrangement of the film. Its form is of a sort that in HSE06 is almost never as stable as charge +1, except in Ga-rich films with no In.", "r²SCAN": -0.1}, {"member": "cell 4, site 82", "note": "Its form leaves a lasting rearrangement of the film. Its form lies over another that a wider search found at its site. Its form is of a sort that in HSE06 is almost never as stable as charge +1, except in Ga-rich films with no In.", "r²SCAN": -0.1}, {"member": "cell 5, site 101", "note": "Its form is of a sort that in HSE06 is almost never as stable as charge +1, except in Ga-rich films with no In.", "r²SCAN": -0.06}, {"member": "cell 5, site 148", "note": "Its form leaves a lasting rearrangement of the film. Its form is of a sort that in HSE06 is almost never as stable as charge +1, except in Ga-rich films with no In.", "r²SCAN": -0.11}, {"member": "cell 5, site 79", "note": "Its form leaves a lasting rearrangement of the film. Its form is of a sort that in HSE06 is almost never as stable as charge +1, except in Ga-rich films with no In.", "r²SCAN": 0.21}, {"member": "cell 5, site 85", "note": "Its form is of a sort that in HSE06 is almost never as stable as charge +1, except in Ga-rich films with no In.", "r²SCAN": -0.03}, {"member": "cell 6, site 107", "note": "Its form is of a sort that in HSE06 is almost never as stable as charge +1, except in Ga-rich films with no In.", "r²SCAN": -0.02}, {"member": "cell 6, site 135", "note": "Its form leaves a lasting rearrangement of the film. Its form lies over another that a wider search found at its site. Its form is of a sort that in HSE06 is almost never as stable as charge +1, except in Ga-rich films with no In.", "r²SCAN": 0.02}, {"member": "cell 6, site 135, from a search of the whole cell", "note": "Its form leaves a lasting rearrangement of the film. Its form is of a sort that in HSE06 is almost never as stable as charge +1, except in Ga-rich films with no In.", "r²SCAN": 0.12}, {"member": "cell 6, site 87", "note": "Its form is of a sort that in HSE06 is almost never as stable as charge +1, except in Ga-rich films with no In.", "r²SCAN": -0.01}, {"member": "cell 6, site 89", "note": "Its form leaves a lasting rearrangement of the film. Its form is of a sort that in HSE06 is almost never as stable as charge +1, except in Ga-rich films with no In.", "r²SCAN": -0.2}, {"member": "cell 7, site 116", "note": "Its form is of a sort that in HSE06 is almost never as stable as charge +1, except in Ga-rich films with no In.", "r²SCAN": -0.07}, {"member": "cell 7, site 150", "note": "Its form is of a sort that in HSE06 is almost never as stable as charge +1, except in Ga-rich films with no In.", "r²SCAN": -0.14}, {"member": "cell 7, site 82", "note": "Its form is of a sort that in HSE06 is almost never as stable as charge +1, except in Ga-rich films with no In.", "r²SCAN": -0.11}, {"member": "cell 7, site 87", "note": "Its form leaves a lasting rearrangement of the film. Its form is of a sort that in HSE06 is almost never as stable as charge +1, except in Ga-rich films with no In.", "r²SCAN": -0.26}, {"member": "cell 8, site 138", "note": "Its form is of a sort that in HSE06 is almost never as stable as charge +1, except in Ga-rich films with no In.", "r²SCAN": -0.01}, {"member": "cell 8, site 152", "note": "Its form leaves a lasting rearrangement of the film. Its form is of a sort that in HSE06 is almost never as stable as charge +1, except in Ga-rich films with no In.", "r²SCAN": 0.0}, {"member": "cell 8, site 161", "note": "Its form lies over another that a wider search found at its site. Its form is of a sort that in HSE06 is almost never as stable as charge +1, except in Ga-rich films with no In."}, {"member": "cell 8, site 98", "note": "Its form leaves a lasting rearrangement of the film. Its form is of a sort that in HSE06 is almost never as stable as charge +1, except in Ga-rich films with no In.", "r²SCAN": -0.12}]}, {"quantity": "the change from the perfect film in the number of the cell's O other than a hydroxyl's with an initial-state shift of over +0.8 eV at charge −1 (with two electrons trapped on metals)", "methods_and_checks": ["Plane-wave PAW DFT in VASP 6.6.1, with the potentials In_d, Ga_d_GW, Zn, O and H, at 450 eV, in a periodic amorphous cell of about 72 metal atoms, made self-consistent at the one k-point (¼, ¼, ¼). Each run begins with a rough one in PBEsol, which in a charged cell gives a BRMIX warning, as it starts from neutral atoms. Every run is a single point at a structure that r²SCAN relaxed in our DFT code, in a cell that a learned potential had quenched. A defect's structure is a minimum from a search about one site. It needn't be the lowest there, nor its charge the stable one. The cell has one defect for about 100 O, and a uniform background cancels any charge. Its O are matched to the perfect film's by the least movement, which also names any vacant site, and a distance from the defect is from the nearest of that site and its H. r²SCAN and LAK are meta-GGAs, and HSE06 is a screened hybrid. A shift is a core electron's binding energy, as XPS sees it, less its element's mean in the perfect cell. An initial-state shift has no hole, and is that of the depth of r²SCAN's 1s level, for the metals too. A shift with the hole comes from the cost in total energy of taking an electron from one atom's O 1s, In 3d, Ga 2p or Zn 2p shell and out of the cell, while the valence electrons relax, without spin, and the atoms and the other core electrons are held. That cost less the 1s level's depth is set against its mean over eight O, or two atoms of that metal, drawn at random from the perfect cell, and the difference is added to the initial-state shift. A defect's cell is aligned with the perfect one on the levels of the half of the atoms that lie furthest from the defect. The atoms described are any hydroxyl's O, the nearest metal to any H on metal and, where electrons are trapped, the nearby metal or pair of metals whose spheres gain most s electrons in r²SCAN. Beside an H, those must also match the metals that hold the electrons in our DFT code. If that leaves no O or no metal, the most changed one is added, which is that within 4 Å whose 1s level the defect moves most, up or down. In, Ga and Zn count as bonded to O within 2.65, 2.35 and 2.5 Å, and to H within 2.45, 2.2 and 2.25, and H to O within 1.3. An initial-state shift can have the wrong sign beside a defect: in our first 450 or so defects, r²SCAN's hole added 0.4 to 1.0 eV at a hydroxyl, and took 0.3 to 1.0 eV from a metal with trapped electrons, 0.2 ± 0.1 from a hydride's metal and 0.1 ± 0.2 from an O beside a vacancy. Beside a charged defect that was alone, with no free carriers, the shifts would be roughly 0.2 eV higher for each positive charge and lower for each negative one, which can be 100% of them, and that isn't added. The few drawn atoms leave the zero of the shifts with a hole unsure by about 0.04 eV, or 8% of a shift of 0.5 eV. In five defects' cells, a cutoff of 600 eV or four k-points moved r²SCAN's shifts by at most 0.01 eV, or 2% of their mean size. Between gases, such shifts were within about 5% of those of PySCF with all electrons, though each metal had only two or three gases. No larger cell was tried, and no second code has repeated a film. Against hydroxyls' measured O 1s shifts in eight crystalline hydroxides and oxyhydroxides, r²SCAN's were 14% (0.16 eV) off on average, mostly too small, which passes our bar of 25%. LAK's and HSE06's were 12% off. In amorphous InGaZnO₄, ZnGa₂O₄ and ZnAl₂O₄, seven separations of O 1s from a metal's line, less the same in that metal's own oxide, were 92% (0.23 eV) off in r²SCAN, which misses that bar, though the sources themselves scatter by 0.1 to 0.3 eV. The shifts of metal–metal bonds in GaSe and InSe had the right sign and were 33% too small, but are too few for a test. No shift at a vacancy or a hydride was checked."], "members": [{"member": "cell 1, site 110", "note": "Its form leaves a lasting rearrangement of the film. Its form is of a sort that in HSE06 is almost never as stable as charge +1, except in Ga-rich films with no In.", "r²SCAN": 1.0}, {"member": "cell 1, site 118", "note": "Its form lies over another that a wider search found at its site. Its form is of a sort that in HSE06 is almost never as stable as charge +1, except in Ga-rich films with no In.", "r²SCAN": 0.0}, {"member": "cell 1, site 138", "note": "Its form is shallow in r²SCAN, and may ionise in a larger cell. Its form leaves a lasting rearrangement of the film. Its form is of a sort that in HSE06 is almost never as stable as charge +1, except in Ga-rich films with no In.", "r²SCAN": -1.0}, {"member": "cell 1, site 151", "note": "Its form leaves a lasting rearrangement of the film. Its form is of a sort that in HSE06 is almost never as stable as charge +1, except in Ga-rich films with no In.", "r²SCAN": -1.0}, {"member": "cell 2, site 102", "note": "Its form leaves a lasting rearrangement of the film. Its form is of a sort that in HSE06 is almost never as stable as charge +1, except in Ga-rich films with no In.", "r²SCAN": -1.0}, {"member": "cell 2, site 115", "note": "Its form is shallow in r²SCAN, and may ionise in a larger cell. Its form leaves a lasting rearrangement of the film. Its form lies over another that a wider search found at its site. Its form is of a sort that in HSE06 is almost never as stable as charge +1, except in Ga-rich films with no In.", "r²SCAN": -1.0}, {"member": "cell 2, site 155", "note": "Its form leaves a lasting rearrangement of the film. Its form is of a sort that in HSE06 is almost never as stable as charge +1, except in Ga-rich films with no In.", "r²SCAN": 0.0}, {"member": "cell 2, site 98", "note": "Its form leaves a lasting rearrangement of the film. Its form is of a sort that in HSE06 is almost never as stable as charge +1, except in Ga-rich films with no In.", "r²SCAN": 0.0}, {"member": "cell 3, site 128", "note": "Its form leaves a lasting rearrangement of the film. Its form is of a sort that in HSE06 is almost never as stable as charge +1, except in Ga-rich films with no In.", "r²SCAN": 0.0}, {"member": "cell 3, site 78", "note": "Its form leaves a lasting rearrangement of the film. Its form is of a sort that in HSE06 is almost never as stable as charge +1, except in Ga-rich films with no In.", "r²SCAN": 1.0}, {"member": "cell 3, site 80", "note": "Its form is of a sort that in HSE06 is almost never as stable as charge +1, except in Ga-rich films with no In.", "r²SCAN": -4.0}, {"member": "cell 3, site 89", "note": "Its form leaves a lasting rearrangement of the film. Its form is of a sort that in HSE06 is almost never as stable as charge +1, except in Ga-rich films with no In.", "r²SCAN": -2.0}, {"member": "cell 4, site 106", "note": "Its form lies over another that a wider search found at its site. Its form is of a sort that in HSE06 is almost never as stable as charge +1, except in Ga-rich films with no In.", "r²SCAN": -1.0}, {"member": "cell 4, site 148", "note": "Its form leaves a lasting rearrangement of the film. Its form is of a sort that in HSE06 is almost never as stable as charge +1, except in Ga-rich films with no In.", "r²SCAN": 0.0}, {"member": "cell 4, site 72", "note": "Its form leaves a lasting rearrangement of the film. Its form is of a sort that in HSE06 is almost never as stable as charge +1, except in Ga-rich films with no In.", "r²SCAN": 0.0}, {"member": "cell 4, site 82", "note": "Its form leaves a lasting rearrangement of the film. Its form lies over another that a wider search found at its site. Its form is of a sort that in HSE06 is almost never as stable as charge +1, except in Ga-rich films with no In.", "r²SCAN": 0.0}, {"member": "cell 5, site 101", "note": "Its form is of a sort that in HSE06 is almost never as stable as charge +1, except in Ga-rich films with no In.", "r²SCAN": 0.0}, {"member": "cell 5, site 148", "note": "Its form leaves a lasting rearrangement of the film. Its form is of a sort that in HSE06 is almost never as stable as charge +1, except in Ga-rich films with no In.", "r²SCAN": 0.0}, {"member": "cell 5, site 79", "note": "Its form leaves a lasting rearrangement of the film. Its form is of a sort that in HSE06 is almost never as stable as charge +1, except in Ga-rich films with no In.", "r²SCAN": 0.0}, {"member": "cell 5, site 85", "note": "Its form is of a sort that in HSE06 is almost never as stable as charge +1, except in Ga-rich films with no In.", "r²SCAN": 0.0}, {"member": "cell 6, site 107", "note": "Its form is of a sort that in HSE06 is almost never as stable as charge +1, except in Ga-rich films with no In.", "r²SCAN": 0.0}, {"member": "cell 6, site 135", "note": "Its form leaves a lasting rearrangement of the film. Its form lies over another that a wider search found at its site. Its form is of a sort that in HSE06 is almost never as stable as charge +1, except in Ga-rich films with no In.", "r²SCAN": 0.0}, {"member": "cell 6, site 135, from a search of the whole cell", "note": "Its form leaves a lasting rearrangement of the film. Its form is of a sort that in HSE06 is almost never as stable as charge +1, except in Ga-rich films with no In.", "r²SCAN": 0.0}, {"member": "cell 6, site 87", "note": "Its form is of a sort that in HSE06 is almost never as stable as charge +1, except in Ga-rich films with no In.", "r²SCAN": 0.0}, {"member": "cell 6, site 89", "note": "Its form leaves a lasting rearrangement of the film. Its form is of a sort that in HSE06 is almost never as stable as charge +1, except in Ga-rich films with no In.", "r²SCAN": 1.0}, {"member": "cell 7, site 116", "note": "Its form is of a sort that in HSE06 is almost never as stable as charge +1, except in Ga-rich films with no In.", "r²SCAN": 0.0}, {"member": "cell 7, site 150", "note": "Its form is of a sort that in HSE06 is almost never as stable as charge +1, except in Ga-rich films with no In.", "r²SCAN": 0.0}, {"member": "cell 7, site 82", "note": "Its form is of a sort that in HSE06 is almost never as stable as charge +1, except in Ga-rich films with no In.", "r²SCAN": 0.0}, {"member": "cell 7, site 87", "note": "Its form leaves a lasting rearrangement of the film. Its form is of a sort that in HSE06 is almost never as stable as charge +1, except in Ga-rich films with no In.", "r²SCAN": 0.0}, {"member": "cell 8, site 138", "note": "Its form is of a sort that in HSE06 is almost never as stable as charge +1, except in Ga-rich films with no In.", "r²SCAN": 0.0}, {"member": "cell 8, site 152", "note": "Its form leaves a lasting rearrangement of the film. Its form is of a sort that in HSE06 is almost never as stable as charge +1, except in Ga-rich films with no In.", "r²SCAN": -1.0}, {"member": "cell 8, site 161", "note": "Its form lies over another that a wider search found at its site. Its form is of a sort that in HSE06 is almost never as stable as charge +1, except in Ga-rich films with no In.", "r²SCAN": -1.0}, {"member": "cell 8, site 98", "note": "Its form leaves a lasting rearrangement of the film. Its form is of a sort that in HSE06 is almost never as stable as charge +1, except in Ga-rich films with no In.", "r²SCAN": -1.0}]}, {"quantity": "the change from the perfect film in the mean initial-state shift of the O other than a hydroxyl's within 4 Å of the defect at charge +1, in eV", "methods_and_checks": ["Plane-wave PAW DFT in VASP 6.6.1, with the potentials In_d, Ga_d_GW, Zn, O and H, at 450 eV, in a periodic amorphous cell of about 72 metal atoms, made self-consistent at the one k-point (¼, ¼, ¼). Each run begins with a rough one in PBEsol, which in a charged cell gives a BRMIX warning, as it starts from neutral atoms. Every run is a single point at a structure that r²SCAN relaxed in our DFT code, in a cell that a learned potential had quenched. A defect's structure is a minimum from a search about one site. It needn't be the lowest there, nor its charge the stable one. The cell has one defect for about 100 O, and a uniform background cancels any charge. Its O are matched to the perfect film's by the least movement, which also names any vacant site, and a distance from the defect is from the nearest of that site and its H. r²SCAN and LAK are meta-GGAs, and HSE06 is a screened hybrid. A shift is a core electron's binding energy, as XPS sees it, less its element's mean in the perfect cell. An initial-state shift has no hole, and is that of the depth of r²SCAN's 1s level, for the metals too. A shift with the hole comes from the cost in total energy of taking an electron from one atom's O 1s, In 3d, Ga 2p or Zn 2p shell and out of the cell, while the valence electrons relax, without spin, and the atoms and the other core electrons are held. That cost less the 1s level's depth is set against its mean over eight O, or two atoms of that metal, drawn at random from the perfect cell, and the difference is added to the initial-state shift. A defect's cell is aligned with the perfect one on the levels of the half of the atoms that lie furthest from the defect. The atoms described are any hydroxyl's O, the nearest metal to any H on metal and, where electrons are trapped, the nearby metal or pair of metals whose spheres gain most s electrons in r²SCAN. Beside an H, those must also match the metals that hold the electrons in our DFT code. If that leaves no O or no metal, the most changed one is added, which is that within 4 Å whose 1s level the defect moves most, up or down. In, Ga and Zn count as bonded to O within 2.65, 2.35 and 2.5 Å, and to H within 2.45, 2.2 and 2.25, and H to O within 1.3. An initial-state shift can have the wrong sign beside a defect: in our first 450 or so defects, r²SCAN's hole added 0.4 to 1.0 eV at a hydroxyl, and took 0.3 to 1.0 eV from a metal with trapped electrons, 0.2 ± 0.1 from a hydride's metal and 0.1 ± 0.2 from an O beside a vacancy. Beside a charged defect that was alone, with no free carriers, the shifts would be roughly 0.2 eV higher for each positive charge and lower for each negative one, which can be 100% of them, and that isn't added. The few drawn atoms leave the zero of the shifts with a hole unsure by about 0.04 eV, or 8% of a shift of 0.5 eV. In five defects' cells, a cutoff of 600 eV or four k-points moved r²SCAN's shifts by at most 0.01 eV, or 2% of their mean size. Between gases, such shifts were within about 5% of those of PySCF with all electrons, though each metal had only two or three gases. No larger cell was tried, and no second code has repeated a film. Against hydroxyls' measured O 1s shifts in eight crystalline hydroxides and oxyhydroxides, r²SCAN's were 14% (0.16 eV) off on average, mostly too small, which passes our bar of 25%. LAK's and HSE06's were 12% off. In amorphous InGaZnO₄, ZnGa₂O₄ and ZnAl₂O₄, seven separations of O 1s from a metal's line, less the same in that metal's own oxide, were 92% (0.23 eV) off in r²SCAN, which misses that bar, though the sources themselves scatter by 0.1 to 0.3 eV. The shifts of metal–metal bonds in GaSe and InSe had the right sign and were 33% too small, but are too few for a test. No shift at a vacancy or a hydride was checked."], "members": [{"member": "cell 1, site 110", "r²SCAN": 0.25}, {"member": "cell 1, site 118", "note": "Its form leaves a lasting rearrangement of the film.", "r²SCAN": 0.03}, {"member": "cell 1, site 138", "r²SCAN": 0.09}, {"member": "cell 1, site 151"}, {"member": "cell 2, site 102", "r²SCAN": 0.12}, {"member": "cell 2, site 115", "r²SCAN": 0.2}, {"member": "cell 2, site 98", "note": "Its form leaves a lasting rearrangement of the film.", "r²SCAN": 0.06}, {"member": "cell 3, site 128", "r²SCAN": 0.22}, {"member": "cell 3, site 78", "r²SCAN": 0.15}, {"member": "cell 3, site 80", "note": "Its form lies over another that a wider search found at its site.", "r²SCAN": 0.19}, {"member": "cell 3, site 89", "r²SCAN": 0.1}, {"member": "cell 4, site 106", "note": "Its form leaves a lasting rearrangement of the film.", "r²SCAN": 0.14}, {"member": "cell 4, site 148", "note": "Its form lies over another that a wider search found at its site.", "r²SCAN": 0.0}, {"member": "cell 4, site 148, from a later search", "r²SCAN": 0.03}, {"member": "cell 4, site 72", "note": "Its form leaves a lasting rearrangement of the film.", "r²SCAN": 0.1}, {"member": "cell 4, site 82", "note": "Its form leaves a lasting rearrangement of the film."}, {"member": "cell 5, site 101", "note": "Its form leaves a lasting rearrangement of the film.", "r²SCAN": 0.02}, {"member": "cell 5, site 148", "note": "Its form leaves a lasting rearrangement of the film.", "r²SCAN": 0.08}, {"member": "cell 5, site 79", "r²SCAN": 0.17}, {"member": "cell 5, site 85", "r²SCAN": 0.19}, {"member": "cell 6, site 107", "r²SCAN": 0.07}, {"member": "cell 6, site 135", "r²SCAN": 0.17}, {"member": "cell 6, site 87", "note": "Its form leaves a lasting rearrangement of the film.", "r²SCAN": -0.04}, {"member": "cell 6, site 89", "note": "Its form leaves a lasting rearrangement of the film.", "r²SCAN": -0.03}, {"member": "cell 7, site 116", "note": "Its form leaves a lasting rearrangement of the film.", "r²SCAN": 0.06}, {"member": "cell 7, site 150", "r²SCAN": 0.22}, {"member": "cell 7, site 82", "note": "Its form leaves a lasting rearrangement of the film.", "r²SCAN": 0.14}, {"member": "cell 7, site 87", "r²SCAN": 0.05}, {"member": "cell 8, site 138", "note": "Its form leaves a lasting rearrangement of the film.", "r²SCAN": -0.02}, {"member": "cell 8, site 152", "r²SCAN": 0.2}, {"member": "cell 8, site 161", "r²SCAN": 0.16}, {"member": "cell 8, site 98", "r²SCAN": 0.12}]}, {"quantity": "the change from the perfect film in the number of the cell's O other than a hydroxyl's with an initial-state shift of over +0.8 eV at charge +1", "methods_and_checks": ["Plane-wave PAW DFT in VASP 6.6.1, with the potentials In_d, Ga_d_GW, Zn, O and H, at 450 eV, in a periodic amorphous cell of about 72 metal atoms, made self-consistent at the one k-point (¼, ¼, ¼). Each run begins with a rough one in PBEsol, which in a charged cell gives a BRMIX warning, as it starts from neutral atoms. Every run is a single point at a structure that r²SCAN relaxed in our DFT code, in a cell that a learned potential had quenched. A defect's structure is a minimum from a search about one site. It needn't be the lowest there, nor its charge the stable one. The cell has one defect for about 100 O, and a uniform background cancels any charge. Its O are matched to the perfect film's by the least movement, which also names any vacant site, and a distance from the defect is from the nearest of that site and its H. r²SCAN and LAK are meta-GGAs, and HSE06 is a screened hybrid. A shift is a core electron's binding energy, as XPS sees it, less its element's mean in the perfect cell. An initial-state shift has no hole, and is that of the depth of r²SCAN's 1s level, for the metals too. A shift with the hole comes from the cost in total energy of taking an electron from one atom's O 1s, In 3d, Ga 2p or Zn 2p shell and out of the cell, while the valence electrons relax, without spin, and the atoms and the other core electrons are held. That cost less the 1s level's depth is set against its mean over eight O, or two atoms of that metal, drawn at random from the perfect cell, and the difference is added to the initial-state shift. A defect's cell is aligned with the perfect one on the levels of the half of the atoms that lie furthest from the defect. The atoms described are any hydroxyl's O, the nearest metal to any H on metal and, where electrons are trapped, the nearby metal or pair of metals whose spheres gain most s electrons in r²SCAN. Beside an H, those must also match the metals that hold the electrons in our DFT code. If that leaves no O or no metal, the most changed one is added, which is that within 4 Å whose 1s level the defect moves most, up or down. In, Ga and Zn count as bonded to O within 2.65, 2.35 and 2.5 Å, and to H within 2.45, 2.2 and 2.25, and H to O within 1.3. An initial-state shift can have the wrong sign beside a defect: in our first 450 or so defects, r²SCAN's hole added 0.4 to 1.0 eV at a hydroxyl, and took 0.3 to 1.0 eV from a metal with trapped electrons, 0.2 ± 0.1 from a hydride's metal and 0.1 ± 0.2 from an O beside a vacancy. Beside a charged defect that was alone, with no free carriers, the shifts would be roughly 0.2 eV higher for each positive charge and lower for each negative one, which can be 100% of them, and that isn't added. The few drawn atoms leave the zero of the shifts with a hole unsure by about 0.04 eV, or 8% of a shift of 0.5 eV. In five defects' cells, a cutoff of 600 eV or four k-points moved r²SCAN's shifts by at most 0.01 eV, or 2% of their mean size. Between gases, such shifts were within about 5% of those of PySCF with all electrons, though each metal had only two or three gases. No larger cell was tried, and no second code has repeated a film. Against hydroxyls' measured O 1s shifts in eight crystalline hydroxides and oxyhydroxides, r²SCAN's were 14% (0.16 eV) off on average, mostly too small, which passes our bar of 25%. LAK's and HSE06's were 12% off. In amorphous InGaZnO₄, ZnGa₂O₄ and ZnAl₂O₄, seven separations of O 1s from a metal's line, less the same in that metal's own oxide, were 92% (0.23 eV) off in r²SCAN, which misses that bar, though the sources themselves scatter by 0.1 to 0.3 eV. The shifts of metal–metal bonds in GaSe and InSe had the right sign and were 33% too small, but are too few for a test. No shift at a vacancy or a hydride was checked."], "members": [{"member": "cell 1, site 110", "r²SCAN": -1.0}, {"member": "cell 1, site 118", "note": "Its form leaves a lasting rearrangement of the film.", "r²SCAN": 0.0}, {"member": "cell 1, site 138", "r²SCAN": -1.0}, {"member": "cell 1, site 151", "r²SCAN": 1.0}, {"member": "cell 2, site 102", "r²SCAN": 0.0}, {"member": "cell 2, site 115", "r²SCAN": 1.0}, {"member": "cell 2, site 98", "note": "Its form leaves a lasting rearrangement of the film.", "r²SCAN": 0.0}, {"member": "cell 3, site 128", "r²SCAN": 3.0}, {"member": "cell 3, site 78", "r²SCAN": 1.0}, {"member": "cell 3, site 80", "note": "Its form lies over another that a wider search found at its site.", "r²SCAN": 1.0}, {"member": "cell 3, site 89", "r²SCAN": 0.0}, {"member": "cell 4, site 106", "note": "Its form leaves a lasting rearrangement of the film.", "r²SCAN": 2.0}, {"member": "cell 4, site 148", "note": "Its form lies over another that a wider search found at its site.", "r²SCAN": 0.0}, {"member": "cell 4, site 148, from a later search", "r²SCAN": 1.0}, {"member": "cell 4, site 72", "note": "Its form leaves a lasting rearrangement of the film.", "r²SCAN": 3.0}, {"member": "cell 4, site 82", "note": "Its form leaves a lasting rearrangement of the film.", "r²SCAN": 0.0}, {"member": "cell 5, site 101", "note": "Its form leaves a lasting rearrangement of the film.", "r²SCAN": 1.0}, {"member": "cell 5, site 148", "note": "Its form leaves a lasting rearrangement of the film.", "r²SCAN": 1.0}, {"member": "cell 5, site 79", "r²SCAN": 0.0}, {"member": "cell 5, site 85", "r²SCAN": 2.0}, {"member": "cell 6, site 107", "r²SCAN": 1.0}, {"member": "cell 6, site 135", "r²SCAN": 1.0}, {"member": "cell 6, site 87", "note": "Its form leaves a lasting rearrangement of the film.", "r²SCAN": 1.0}, {"member": "cell 6, site 89", "note": "Its form leaves a lasting rearrangement of the film.", "r²SCAN": 1.0}, {"member": "cell 7, site 116", "note": "Its form leaves a lasting rearrangement of the film.", "r²SCAN": 0.0}, {"member": "cell 7, site 150", "r²SCAN": 1.0}, {"member": "cell 7, site 82", "note": "Its form leaves a lasting rearrangement of the film.", "r²SCAN": 1.0}, {"member": "cell 7, site 87", "r²SCAN": 1.0}, {"member": "cell 8, site 138", "note": "Its form leaves a lasting rearrangement of the film.", "r²SCAN": 0.0}, {"member": "cell 8, site 152", "r²SCAN": 0.0}, {"member": "cell 8, site 161", "r²SCAN": 0.0}, {"member": "cell 8, site 98", "r²SCAN": 0.0}]}, {"quantity": "the Ga 2p shift of a metal with a share of the trapped electrons at charge −1 (with two electrons trapped on metals), with the hole, in eV", "methods_and_checks": ["Plane-wave PAW DFT in VASP 6.6.1, with the potentials In_d, Ga_d_GW, Zn, O and H, at 450 eV, in a periodic amorphous cell of about 72 metal atoms, made self-consistent at the one k-point (¼, ¼, ¼). Each run begins with a rough one in PBEsol, which in a charged cell gives a BRMIX warning, as it starts from neutral atoms. Every run is a single point at a structure that r²SCAN relaxed in our DFT code, in a cell that a learned potential had quenched. A defect's structure is a minimum from a search about one site. It needn't be the lowest there, nor its charge the stable one. The cell has one defect for about 100 O, and a uniform background cancels any charge. Its O are matched to the perfect film's by the least movement, which also names any vacant site, and a distance from the defect is from the nearest of that site and its H. r²SCAN and LAK are meta-GGAs, and HSE06 is a screened hybrid. A shift is a core electron's binding energy, as XPS sees it, less its element's mean in the perfect cell. An initial-state shift has no hole, and is that of the depth of r²SCAN's 1s level, for the metals too. A shift with the hole comes from the cost in total energy of taking an electron from one atom's O 1s, In 3d, Ga 2p or Zn 2p shell and out of the cell, while the valence electrons relax, without spin, and the atoms and the other core electrons are held. That cost less the 1s level's depth is set against its mean over eight O, or two atoms of that metal, drawn at random from the perfect cell, and the difference is added to the initial-state shift. A defect's cell is aligned with the perfect one on the levels of the half of the atoms that lie furthest from the defect. The atoms described are any hydroxyl's O, the nearest metal to any H on metal and, where electrons are trapped, the nearby metal or pair of metals whose spheres gain most s electrons in r²SCAN. Beside an H, those must also match the metals that hold the electrons in our DFT code. If that leaves no O or no metal, the most changed one is added, which is that within 4 Å whose 1s level the defect moves most, up or down. In, Ga and Zn count as bonded to O within 2.65, 2.35 and 2.5 Å, and to H within 2.45, 2.2 and 2.25, and H to O within 1.3. An initial-state shift can have the wrong sign beside a defect: in our first 450 or so defects, r²SCAN's hole added 0.4 to 1.0 eV at a hydroxyl, and took 0.3 to 1.0 eV from a metal with trapped electrons, 0.2 ± 0.1 from a hydride's metal and 0.1 ± 0.2 from an O beside a vacancy. Beside a charged defect that was alone, with no free carriers, the shifts would be roughly 0.2 eV higher for each positive charge and lower for each negative one, which can be 100% of them, and that isn't added. The few drawn atoms leave the zero of the shifts with a hole unsure by about 0.04 eV, or 8% of a shift of 0.5 eV. In five defects' cells, a cutoff of 600 eV or four k-points moved r²SCAN's shifts by at most 0.01 eV, or 2% of their mean size. Between gases, such shifts were within about 5% of those of PySCF with all electrons, though each metal had only two or three gases. No larger cell was tried, and no second code has repeated a film. Against hydroxyls' measured O 1s shifts in eight crystalline hydroxides and oxyhydroxides, r²SCAN's were 14% (0.16 eV) off on average, mostly too small, which passes our bar of 25%. LAK's and HSE06's were 12% off. In amorphous InGaZnO₄, ZnGa₂O₄ and ZnAl₂O₄, seven separations of O 1s from a metal's line, less the same in that metal's own oxide, were 92% (0.23 eV) off in r²SCAN, which misses that bar, though the sources themselves scatter by 0.1 to 0.3 eV. The shifts of metal–metal bonds in GaSe and InSe had the right sign and were 33% too small, but are too few for a test. No shift at a vacancy or a hydride was checked."], "members": [{"member": "cell 1, site 110, Ga 10 (3 O)", "note": "Its form leaves a lasting rearrangement of the film. Its form is of a sort that in HSE06 is almost never as stable as charge +1, except in Ga-rich films with no In.", "r²SCAN": -0.31, "LAK": -0.33, "HSE06": -0.35}, {"member": "cell 1, site 110, Ga 12 (3 O)", "note": "Its form leaves a lasting rearrangement of the film. Its form is of a sort that in HSE06 is almost never as stable as charge +1, except in Ga-rich films with no In.", "r²SCAN": -0.19, "LAK": -0.19, "HSE06": -0.23}, {"member": "cell 1, site 138, Ga 14 (3 O)", "note": "Its form is shallow in r²SCAN, and may ionise in a larger cell. Its form leaves a lasting rearrangement of the film. Its form is of a sort that in HSE06 is almost never as stable as charge +1, except in Ga-rich films with no In.", "LAK": -0.96, "HSE06": -1.0}, {"member": "cell 1, site 151, Ga 15 (3 O)", "note": "Its form leaves a lasting rearrangement of the film. Its form is of a sort that in HSE06 is almost never as stable as charge +1, except in Ga-rich films with no In.", "r²SCAN": -0.28, "LAK": -0.28, "HSE06": -0.32}, {"member": "cell 1, site 151, Ga 31 (3 O)", "note": "Its form leaves a lasting rearrangement of the film. Its form is of a sort that in HSE06 is almost never as stable as charge +1, except in Ga-rich films with no In.", "r²SCAN": -0.12, "LAK": -0.13, "HSE06": -0.15}, {"member": "cell 2, site 102, Ga 34 (3 O)", "note": "Its form leaves a lasting rearrangement of the film. Its form is of a sort that in HSE06 is almost never as stable as charge +1, except in Ga-rich films with no In.", "LAK": -0.72, "HSE06": -0.78}, {"member": "cell 3, site 128, Ga 24 (3 O)", "note": "Its form leaves a lasting rearrangement of the film. Its form is of a sort that in HSE06 is almost never as stable as charge +1, except in Ga-rich films with no In.", "r²SCAN": -0.43, "LAK": -0.48, "HSE06": -0.48}, {"member": "cell 3, site 78, Ga 31 (3 O)", "note": "Its form leaves a lasting rearrangement of the film. Its form is of a sort that in HSE06 is almost never as stable as charge +1, except in Ga-rich films with no In.", "r²SCAN": -0.87, "LAK": -0.93, "HSE06": -0.94}, {"member": "cell 3, site 80, Ga 27 (3 O)", "note": "Its form is of a sort that in HSE06 is almost never as stable as charge +1, except in Ga-rich films with no In.", "r²SCAN": -0.56, "LAK": -0.58, "HSE06": -0.61}, {"member": "cell 3, site 80, Ga 7 (3 O)", "note": "Its form is of a sort that in HSE06 is almost never as stable as charge +1, except in Ga-rich films with no In.", "r²SCAN": -0.3, "LAK": -0.31, "HSE06": -0.32}, {"member": "cell 3, site 89, Ga 16 (3 O)", "note": "Its form leaves a lasting rearrangement of the film. Its form is of a sort that in HSE06 is almost never as stable as charge +1, except in Ga-rich films with no In.", "r²SCAN": -0.51, "LAK": -0.56, "HSE06": -0.56}, {"member": "cell 4, site 106, Ga 28 (3 O)", "note": "Its form lies over another that a wider search found at its site. Its form is of a sort that in HSE06 is almost never as stable as charge +1, except in Ga-rich films with no In.", "r²SCAN": -1.06, "LAK": -1.1, "HSE06": -1.17}, {"member": "cell 4, site 148, Ga 28 (3 O)", "note": "Its form leaves a lasting rearrangement of the film. Its form is of a sort that in HSE06 is almost never as stable as charge +1, except in Ga-rich films with no In.", "r²SCAN": -0.45, "LAK": -0.48, "HSE06": -0.52}, {"member": "cell 4, site 72, Ga 9 (3 O)", "note": "Its form leaves a lasting rearrangement of the film. Its form is of a sort that in HSE06 is almost never as stable as charge +1, except in Ga-rich films with no In.", "r²SCAN": -0.12, "LAK": -0.12, "HSE06": -0.16}, {"member": "cell 4, site 82, Ga 16 (3 O)", "note": "Its form leaves a lasting rearrangement of the film. Its form lies over another that a wider search found at its site. Its form is of a sort that in HSE06 is almost never as stable as charge +1, except in Ga-rich films with no In.", "r²SCAN": -0.48, "LAK": -0.51, "HSE06": -0.54}, {"member": "cell 4, site 82, Ga 20 (3 O)", "note": "Its form leaves a lasting rearrangement of the film. Its form lies over another that a wider search found at its site. Its form is of a sort that in HSE06 is almost never as stable as charge +1, except in Ga-rich films with no In.", "r²SCAN": -0.37, "LAK": -0.4, "HSE06": -0.42}, {"member": "cell 5, site 101, Ga 23 (4 O)", "note": "Its form is of a sort that in HSE06 is almost never as stable as charge +1, except in Ga-rich films with no In.", "r²SCAN": -0.44, "LAK": -0.41, "HSE06": -0.49}, {"member": "cell 5, site 101, Ga 6 (3 O)", "note": "Its form is of a sort that in HSE06 is almost never as stable as charge +1, except in Ga-rich films with no In.", "r²SCAN": -0.69, "LAK": -0.69, "HSE06": -0.74}, {"member": "cell 5, site 148, Ga 17 (3 O)", "note": "Its form leaves a lasting rearrangement of the film. Its form is of a sort that in HSE06 is almost never as stable as charge +1, except in Ga-rich films with no In.", "r²SCAN": -0.82, "LAK": -0.82}, {"member": "cell 5, site 79, Ga 1 (3 O)", "note": "Its form leaves a lasting rearrangement of the film. Its form is of a sort that in HSE06 is almost never as stable as charge +1, except in Ga-rich films with no In.", "r²SCAN": 0.06, "LAK": 0.11, "HSE06": 0.05}, {"member": "cell 5, site 79, Ga 9 (3 O)", "note": "Its form leaves a lasting rearrangement of the film. Its form is of a sort that in HSE06 is almost never as stable as charge +1, except in Ga-rich films with no In.", "r²SCAN": -0.32, "LAK": -0.31, "HSE06": -0.34}, {"member": "cell 5, site 85, Ga 7 (3 O)", "note": "Its form is of a sort that in HSE06 is almost never as stable as charge +1, except in Ga-rich films with no In.", "r²SCAN": -0.64, "LAK": -0.63, "HSE06": -0.69}, {"member": "cell 6, site 107, Ga 2 (3 O)", "note": "Its form is of a sort that in HSE06 is almost never as stable as charge +1, except in Ga-rich films with no In.", "r²SCAN": -0.51, "LAK": -0.51, "HSE06": -0.57}, {"member": "cell 6, site 135, Ga 28 (3 O)", "note": "Its form leaves a lasting rearrangement of the film. Its form lies over another that a wider search found at its site. Its form is of a sort that in HSE06 is almost never as stable as charge +1, except in Ga-rich films with no In.", "r²SCAN": -0.72, "LAK": -0.7, "HSE06": -0.8}, {"member": "cell 6, site 135, from a search of the whole cell, Ga 28 (3 O)", "note": "Its form leaves a lasting rearrangement of the film. Its form is of a sort that in HSE06 is almost never as stable as charge +1, except in Ga-rich films with no In.", "r²SCAN": -0.13, "LAK": -0.09, "HSE06": -0.16}, {"member": "cell 6, site 87, Ga 2 (3 O)", "note": "Its form is of a sort that in HSE06 is almost never as stable as charge +1, except in Ga-rich films with no In.", "r²SCAN": -0.34, "LAK": -0.32, "HSE06": -0.38}, {"member": "cell 6, site 89, Ga 15 (3 O)", "note": "Its form leaves a lasting rearrangement of the film. Its form is of a sort that in HSE06 is almost never as stable as charge +1, except in Ga-rich films with no In.", "r²SCAN": -0.5, "LAK": -0.51, "HSE06": -0.55}, {"member": "cell 6, site 89, Ga 29 (3 O)", "note": "Its form leaves a lasting rearrangement of the film. Its form is of a sort that in HSE06 is almost never as stable as charge +1, except in Ga-rich films with no In.", "r²SCAN": -0.58, "LAK": -0.59, "HSE06": -0.63}, {"member": "cell 7, site 116, Ga 33 (3 O)", "note": "Its form is of a sort that in HSE06 is almost never as stable as charge +1, except in Ga-rich films with no In.", "r²SCAN": -0.66, "LAK": -0.67}, {"member": "cell 7, site 150, Ga 17 (3 O)", "note": "Its form is of a sort that in HSE06 is almost never as stable as charge +1, except in Ga-rich films with no In.", "r²SCAN": -0.32, "LAK": -0.31, "HSE06": -0.36}, {"member": "cell 7, site 150, Ga 23 (3 O)", "note": "Its form is of a sort that in HSE06 is almost never as stable as charge +1, except in Ga-rich films with no In.", "r²SCAN": -0.46, "LAK": -0.49, "HSE06": -0.5}, {"member": "cell 7, site 82, Ga 10 (3 O)", "note": "Its form is of a sort that in HSE06 is almost never as stable as charge +1, except in Ga-rich films with no In.", "r²SCAN": -0.8, "LAK": -0.82, "HSE06": -0.86}, {"member": "cell 7, site 82, Ga 29 (3 O)", "note": "Its form is of a sort that in HSE06 is almost never as stable as charge +1, except in Ga-rich films with no In.", "r²SCAN": -0.7, "LAK": -0.7, "HSE06": -0.77}, {"member": "cell 7, site 87, Ga 11 (3 O)", "note": "Its form leaves a lasting rearrangement of the film. Its form is of a sort that in HSE06 is almost never as stable as charge +1, except in Ga-rich films with no In.", "r²SCAN": -0.66, "LAK": -0.68, "HSE06": -0.72}, {"member": "cell 8, site 138, Ga 24 (3 O)", "note": "Its form is of a sort that in HSE06 is almost never as stable as charge +1, except in Ga-rich films with no In.", "r²SCAN": -0.62, "LAK": -0.6, "HSE06": -0.67}, {"member": "cell 8, site 152, Ga 4 (3 O)", "note": "Its form leaves a lasting rearrangement of the film. Its form is of a sort that in HSE06 is almost never as stable as charge +1, except in Ga-rich films with no In.", "r²SCAN": -0.96, "LAK": -0.98, "HSE06": -1.05}, {"note": "Its form lies over another that a wider search found at its site. Its form is of a sort that in HSE06 is almost never as stable as charge +1, except in Ga-rich films with no In."}, {"member": "cell 8, site 98, Ga 32 (3 O)", "note": "Its form leaves a lasting rearrangement of the film. Its form is of a sort that in HSE06 is almost never as stable as charge +1, except in Ga-rich films with no In.", "r²SCAN": -0.57, "LAK": -0.54, "HSE06": -0.63}]}, {"quantity": "the Ga 2p shift of the most changed metal within 4 Å at charge +1, with the hole, in eV", "methods_and_checks": ["Plane-wave PAW DFT in VASP 6.6.1, with the potentials In_d, Ga_d_GW, Zn, O and H, at 450 eV, in a periodic amorphous cell of about 72 metal atoms, made self-consistent at the one k-point (¼, ¼, ¼). Each run begins with a rough one in PBEsol, which in a charged cell gives a BRMIX warning, as it starts from neutral atoms. Every run is a single point at a structure that r²SCAN relaxed in our DFT code, in a cell that a learned potential had quenched. A defect's structure is a minimum from a search about one site. It needn't be the lowest there, nor its charge the stable one. The cell has one defect for about 100 O, and a uniform background cancels any charge. Its O are matched to the perfect film's by the least movement, which also names any vacant site, and a distance from the defect is from the nearest of that site and its H. r²SCAN and LAK are meta-GGAs, and HSE06 is a screened hybrid. A shift is a core electron's binding energy, as XPS sees it, less its element's mean in the perfect cell. An initial-state shift has no hole, and is that of the depth of r²SCAN's 1s level, for the metals too. A shift with the hole comes from the cost in total energy of taking an electron from one atom's O 1s, In 3d, Ga 2p or Zn 2p shell and out of the cell, while the valence electrons relax, without spin, and the atoms and the other core electrons are held. That cost less the 1s level's depth is set against its mean over eight O, or two atoms of that metal, drawn at random from the perfect cell, and the difference is added to the initial-state shift. A defect's cell is aligned with the perfect one on the levels of the half of the atoms that lie furthest from the defect. The atoms described are any hydroxyl's O, the nearest metal to any H on metal and, where electrons are trapped, the nearby metal or pair of metals whose spheres gain most s electrons in r²SCAN. Beside an H, those must also match the metals that hold the electrons in our DFT code. If that leaves no O or no metal, the most changed one is added, which is that within 4 Å whose 1s level the defect moves most, up or down. In, Ga and Zn count as bonded to O within 2.65, 2.35 and 2.5 Å, and to H within 2.45, 2.2 and 2.25, and H to O within 1.3. An initial-state shift can have the wrong sign beside a defect: in our first 450 or so defects, r²SCAN's hole added 0.4 to 1.0 eV at a hydroxyl, and took 0.3 to 1.0 eV from a metal with trapped electrons, 0.2 ± 0.1 from a hydride's metal and 0.1 ± 0.2 from an O beside a vacancy. Beside a charged defect that was alone, with no free carriers, the shifts would be roughly 0.2 eV higher for each positive charge and lower for each negative one, which can be 100% of them, and that isn't added. The few drawn atoms leave the zero of the shifts with a hole unsure by about 0.04 eV, or 8% of a shift of 0.5 eV. In five defects' cells, a cutoff of 600 eV or four k-points moved r²SCAN's shifts by at most 0.01 eV, or 2% of their mean size. Between gases, such shifts were within about 5% of those of PySCF with all electrons, though each metal had only two or three gases. No larger cell was tried, and no second code has repeated a film. Against hydroxyls' measured O 1s shifts in eight crystalline hydroxides and oxyhydroxides, r²SCAN's were 14% (0.16 eV) off on average, mostly too small, which passes our bar of 25%. LAK's and HSE06's were 12% off. In amorphous InGaZnO₄, ZnGa₂O₄ and ZnAl₂O₄, seven separations of O 1s from a metal's line, less the same in that metal's own oxide, were 92% (0.23 eV) off in r²SCAN, which misses that bar, though the sources themselves scatter by 0.1 to 0.3 eV. The shifts of metal–metal bonds in GaSe and InSe had the right sign and were 33% too small, but are too few for a test. No shift at a vacancy or a hydride was checked."], "members": [{"member": "cell 1, site 110, Ga 10 (4 O)", "r²SCAN": 0.44, "LAK": 0.44, "HSE06": 0.47}, {"member": "cell 1, site 138, Ga 18 (5 O)", "r²SCAN": 0.13, "LAK": 0.15, "HSE06": 0.14}, {"member": "cell 2, site 102, Ga 23 (4 O)", "HSE06": 0.77}, {"member": "cell 2, site 115, Ga 17 (4 O)", "r²SCAN": 0.54, "LAK": 0.53, "HSE06": 0.58}, {"member": "cell 2, site 98, Ga 35 (4 O)", "note": "Its form leaves a lasting rearrangement of the film.", "r²SCAN": 0.15, "LAK": 0.16, "HSE06": 0.15}, {"member": "cell 3, site 128, Ga 33 (4 O)", "r²SCAN": 0.62, "LAK": 0.63, "HSE06": 0.66}, {"member": "cell 4, site 106, Ga 0 (5 O)", "note": "Its form leaves a lasting rearrangement of the film.", "r²SCAN": 0.36, "LAK": 0.42, "HSE06": 0.35}, {"member": "cell 4, site 72, Ga 32 (4 O)", "note": "Its form leaves a lasting rearrangement of the film.", "r²SCAN": 0.22, "LAK": 0.21, "HSE06": 0.22}, {"member": "cell 5, site 79, Ga 32 (5 O)", "LAK": 0.8, "HSE06": 0.78}, {"member": "cell 6, site 107, Ga 35 (4 O)", "r²SCAN": 0.09, "LAK": 0.08, "HSE06": 0.1}, {"member": "cell 6, site 135, Ga 24 (4 O)", "r²SCAN": 0.27, "LAK": 0.29, "HSE06": 0.28}, {"member": "cell 6, site 87, Ga 10 (4 O)", "note": "Its form leaves a lasting rearrangement of the film.", "r²SCAN": 0.3, "LAK": 0.3, "HSE06": 0.34}, {"member": "cell 7, site 116, Ga 18 (4 O)", "note": "Its form leaves a lasting rearrangement of the film.", "r²SCAN": -0.14, "LAK": -0.16, "HSE06": -0.15}, {"member": "cell 7, site 82, Ga 26 (4 O)", "note": "Its form leaves a lasting rearrangement of the film.", "r²SCAN": 0.5, "LAK": 0.53, "HSE06": 0.52}, {"member": "cell 7, site 87, Ga 15 (4 O)", "r²SCAN": 0.27, "LAK": 0.29, "HSE06": 0.29}, {"member": "cell 8, site 138, Ga 21 (4 O)", "note": "Its form leaves a lasting rearrangement of the film.", "r²SCAN": -0.39, "LAK": -0.39, "HSE06": -0.42}, {"member": "cell 8, site 152, Ga 7 (4 O)", "r²SCAN": 0.26, "LAK": 0.26, "HSE06": 0.28}, {"r²SCAN": 0.52, "LAK": 0.59, "HSE06": 0.54}]}, {"quantity": "the O 1s shift of a hydroxyl's O at charge +1, with the hole, in eV", "methods_and_checks": ["Plane-wave PAW DFT in VASP 6.6.1, with the potentials In_d, Ga_d_GW, Zn, O and H, at 450 eV, in a periodic amorphous cell of about 72 metal atoms, made self-consistent at the one k-point (¼, ¼, ¼). Each run begins with a rough one in PBEsol, which in a charged cell gives a BRMIX warning, as it starts from neutral atoms. Every run is a single point at a structure that r²SCAN relaxed in our DFT code, in a cell that a learned potential had quenched. A defect's structure is a minimum from a search about one site. It needn't be the lowest there, nor its charge the stable one. The cell has one defect for about 100 O, and a uniform background cancels any charge. Its O are matched to the perfect film's by the least movement, which also names any vacant site, and a distance from the defect is from the nearest of that site and its H. r²SCAN and LAK are meta-GGAs, and HSE06 is a screened hybrid. A shift is a core electron's binding energy, as XPS sees it, less its element's mean in the perfect cell. An initial-state shift has no hole, and is that of the depth of r²SCAN's 1s level, for the metals too. A shift with the hole comes from the cost in total energy of taking an electron from one atom's O 1s, In 3d, Ga 2p or Zn 2p shell and out of the cell, while the valence electrons relax, without spin, and the atoms and the other core electrons are held. That cost less the 1s level's depth is set against its mean over eight O, or two atoms of that metal, drawn at random from the perfect cell, and the difference is added to the initial-state shift. A defect's cell is aligned with the perfect one on the levels of the half of the atoms that lie furthest from the defect. The atoms described are any hydroxyl's O, the nearest metal to any H on metal and, where electrons are trapped, the nearby metal or pair of metals whose spheres gain most s electrons in r²SCAN. Beside an H, those must also match the metals that hold the electrons in our DFT code. If that leaves no O or no metal, the most changed one is added, which is that within 4 Å whose 1s level the defect moves most, up or down. In, Ga and Zn count as bonded to O within 2.65, 2.35 and 2.5 Å, and to H within 2.45, 2.2 and 2.25, and H to O within 1.3. An initial-state shift can have the wrong sign beside a defect: in our first 450 or so defects, r²SCAN's hole added 0.4 to 1.0 eV at a hydroxyl, and took 0.3 to 1.0 eV from a metal with trapped electrons, 0.2 ± 0.1 from a hydride's metal and 0.1 ± 0.2 from an O beside a vacancy. Beside a charged defect that was alone, with no free carriers, the shifts would be roughly 0.2 eV higher for each positive charge and lower for each negative one, which can be 100% of them, and that isn't added. The few drawn atoms leave the zero of the shifts with a hole unsure by about 0.04 eV, or 8% of a shift of 0.5 eV. In five defects' cells, a cutoff of 600 eV or four k-points moved r²SCAN's shifts by at most 0.01 eV, or 2% of their mean size. Between gases, such shifts were within about 5% of those of PySCF with all electrons, though each metal had only two or three gases. No larger cell was tried, and no second code has repeated a film. Against hydroxyls' measured O 1s shifts in eight crystalline hydroxides and oxyhydroxides, r²SCAN's were 14% (0.16 eV) off on average, mostly too small, which passes our bar of 25%. LAK's and HSE06's were 12% off. In amorphous InGaZnO₄, ZnGa₂O₄ and ZnAl₂O₄, seven separations of O 1s from a metal's line, less the same in that metal's own oxide, were 92% (0.23 eV) off in r²SCAN, which misses that bar, though the sources themselves scatter by 0.1 to 0.3 eV. The shifts of metal–metal bonds in GaSe and InSe had the right sign and were 33% too small, but are too few for a test. No shift at a vacancy or a hydride was checked."], "members": [{"member": "cell 1, site 110, O 73 (Ga2)", "r²SCAN": 1.99, "LAK": 2.11, "HSE06": 2.05}, {"member": "cell 1, site 118, O 116 (GaZn2)", "note": "Its form leaves a lasting rearrangement of the film.", "r²SCAN": 1.15, "LAK": 1.25, "HSE06": 1.18}, {"member": "cell 1, site 138, O 117 (Ga2)", "r²SCAN": 1.74, "LAK": 1.87, "HSE06": 1.78}, {"member": "cell 1, site 151, O 106 (Zn3)", "r²SCAN": 1.74, "LAK": 1.83, "HSE06": 1.76}, {"member": "cell 2, site 102, O 127 (GaZn2)", "r²SCAN": 1.88, "LAK": 2.03, "HSE06": 1.95}, {"member": "cell 2, site 115, O 153 (GaZn)", "r²SCAN": 1.05, "LAK": 1.15, "HSE06": 1.08}, {"member": "cell 2, site 98, O 98 (GaZn2)", "note": "Its form leaves a lasting rearrangement of the film.", "r²SCAN": 1.05, "LAK": 1.18, "HSE06": 1.05}, {"member": "cell 3, site 128, O 124 (GaZn)", "r²SCAN": 1.04, "LAK": 1.15, "HSE06": 1.06}, {"member": "cell 3, site 78, O 156 (Zn3)", "r²SCAN": 1.5, "LAK": 1.59, "HSE06": 1.53}, {"member": "cell 3, site 80, O 158 (GaZn2)", "note": "Its form lies over another that a wider search found at its site.", "r²SCAN": 1.14, "LAK": 1.26, "HSE06": 1.16}, {"member": "cell 3, site 89, O 121 (GaZn)", "r²SCAN": 0.77, "LAK": 0.9, "HSE06": 0.78}, {"member": "cell 4, site 106, O 123 (GaZn2)", "note": "Its form leaves a lasting rearrangement of the film.", "r²SCAN": 1.41, "LAK": 1.54, "HSE06": 1.44}, {"member": "cell 4, site 148, O 115 (Zn3)", "note": "Its form lies over another that a wider search found at its site.", "r²SCAN": 1.61, "LAK": 1.75, "HSE06": 1.65}, {"member": "cell 4, site 148, from a later search, O 115 (Zn3)", "r²SCAN": 1.7, "LAK": 1.83, "HSE06": 1.74}, {"member": "cell 4, site 72, O 149 (GaZn)", "note": "Its form leaves a lasting rearrangement of the film.", "r²SCAN": 1.21, "LAK": 1.34, "HSE06": 1.24}, {"member": "cell 4, site 82, O 160 (GaZn)", "note": "Its form leaves a lasting rearrangement of the film.", "r²SCAN": 1.78, "LAK": 1.92, "HSE06": 1.83}, {"member": "cell 5, site 101, O 121 (GaZn)", "note": "Its form leaves a lasting rearrangement of the film.", "r²SCAN": 1.58, "LAK": 1.68, "HSE06": 1.62}, {"member": "cell 5, site 148, O 108 (GaZn2)", "note": "Its form leaves a lasting rearrangement of the film.", "r²SCAN": 1.04, "LAK": 1.13, "HSE06": 1.05}, {"member": "cell 5, site 79, O 141 (GaZn2)", "r²SCAN": 1.57, "LAK": 1.69, "HSE06": 1.6}, {"member": "cell 5, site 85, O 146 (GaZn2)", "r²SCAN": 1.5, "LAK": 1.61, "HSE06": 1.54}, {"member": "cell 6, site 107, O 98 (GaZn)", "r²SCAN": 1.61, "LAK": 1.72, "HSE06": 1.64}, {"member": "cell 6, site 135, O 116 (GaZn)", "r²SCAN": 1.69, "LAK": 1.83, "HSE06": 1.74}, {"member": "cell 6, site 87, O 110 (Ga2)", "note": "Its form leaves a lasting rearrangement of the film.", "r²SCAN": 1.26, "LAK": 1.37, "HSE06": 1.29}, {"member": "cell 6, site 89, O 148 (Ga2)", "note": "Its form leaves a lasting rearrangement of the film.", "r²SCAN": 1.88, "LAK": 2.01, "HSE06": 1.92}, {"member": "cell 7, site 116, O 157 (GaZn)", "note": "Its form leaves a lasting rearrangement of the film.", "r²SCAN": 1.13, "LAK": 1.27, "HSE06": 1.16}, {"member": "cell 7, site 150, O 88 (GaZn)", "r²SCAN": 1.65, "LAK": 1.77, "HSE06": 1.69}, {"member": "cell 7, site 82, O 145 (GaZn)", "note": "Its form leaves a lasting rearrangement of the film.", "r²SCAN": 1.33, "LAK": 1.48, "HSE06": 1.35}, {"member": "cell 7, site 87, O 115 (GaZn)", "r²SCAN": 1.96, "LAK": 2.1, "HSE06": 2.01}, {"member": "cell 8, site 138, O 133 (Zn3)", "note": "Its form leaves a lasting rearrangement of the film.", "r²SCAN": 1.53, "LAK": 1.64, "HSE06": 1.54}, {"member": "cell 8, site 152, O 99 (Ga2)", "r²SCAN": 2.2, "LAK": 2.32, "HSE06": 2.26}, {"r²SCAN": 1.27, "LAK": 1.41, "HSE06": 1.3}, {"member": "cell 8, site 98, O 98 (GaZn2)", "r²SCAN": 1.05, "LAK": 1.11, "HSE06": 1.04}], "agreement": {"margin": 0.05, "all methods": {"on_each_member's_sign": {"agree": 32, "disagree": 0}, "on_each_pair's_order": {"agree": 454, "disagree": 0, "too_close_to_tell": 42}}, "LAK against r²SCAN": {"on_each_member's_sign": {"agree": 32, "disagree": 0}, "on_each_pair's_order": {"agree": 455, "disagree": 0, "too_close_to_tell": 41}, "mean_difference": 0.12, "mean_absolute_difference_as_percent_of_the_mean_size": 8.1, "mean_absolute_difference_in_changes_between_members_as_percent_of_their_mean_size": 5.7}, "HSE06 against r²SCAN": {"on_each_member's_sign": {"agree": 32, "disagree": 0}, "on_each_pair's_order": {"agree": 455, "disagree": 0, "too_close_to_tell": 41}, "mean_difference": 0.0319, "mean_absolute_difference_as_percent_of_the_mean_size": 2.2, "mean_absolute_difference_in_changes_between_members_as_percent_of_their_mean_size": 4.8}}}, {"quantity": "the O 1s shift of a hydroxyl's O at charge −1 (with two electrons trapped on metals), with the hole, in eV", "methods_and_checks": ["Plane-wave PAW DFT in VASP 6.6.1, with the potentials In_d, Ga_d_GW, Zn, O and H, at 450 eV, in a periodic amorphous cell of about 72 metal atoms, made self-consistent at the one k-point (¼, ¼, ¼). Each run begins with a rough one in PBEsol, which in a charged cell gives a BRMIX warning, as it starts from neutral atoms. Every run is a single point at a structure that r²SCAN relaxed in our DFT code, in a cell that a learned potential had quenched. A defect's structure is a minimum from a search about one site. It needn't be the lowest there, nor its charge the stable one. The cell has one defect for about 100 O, and a uniform background cancels any charge. Its O are matched to the perfect film's by the least movement, which also names any vacant site, and a distance from the defect is from the nearest of that site and its H. r²SCAN and LAK are meta-GGAs, and HSE06 is a screened hybrid. A shift is a core electron's binding energy, as XPS sees it, less its element's mean in the perfect cell. An initial-state shift has no hole, and is that of the depth of r²SCAN's 1s level, for the metals too. A shift with the hole comes from the cost in total energy of taking an electron from one atom's O 1s, In 3d, Ga 2p or Zn 2p shell and out of the cell, while the valence electrons relax, without spin, and the atoms and the other core electrons are held. That cost less the 1s level's depth is set against its mean over eight O, or two atoms of that metal, drawn at random from the perfect cell, and the difference is added to the initial-state shift. A defect's cell is aligned with the perfect one on the levels of the half of the atoms that lie furthest from the defect. The atoms described are any hydroxyl's O, the nearest metal to any H on metal and, where electrons are trapped, the nearby metal or pair of metals whose spheres gain most s electrons in r²SCAN. Beside an H, those must also match the metals that hold the electrons in our DFT code. If that leaves no O or no metal, the most changed one is added, which is that within 4 Å whose 1s level the defect moves most, up or down. In, Ga and Zn count as bonded to O within 2.65, 2.35 and 2.5 Å, and to H within 2.45, 2.2 and 2.25, and H to O within 1.3. An initial-state shift can have the wrong sign beside a defect: in our first 450 or so defects, r²SCAN's hole added 0.4 to 1.0 eV at a hydroxyl, and took 0.3 to 1.0 eV from a metal with trapped electrons, 0.2 ± 0.1 from a hydride's metal and 0.1 ± 0.2 from an O beside a vacancy. Beside a charged defect that was alone, with no free carriers, the shifts would be roughly 0.2 eV higher for each positive charge and lower for each negative one, which can be 100% of them, and that isn't added. The few drawn atoms leave the zero of the shifts with a hole unsure by about 0.04 eV, or 8% of a shift of 0.5 eV. In five defects' cells, a cutoff of 600 eV or four k-points moved r²SCAN's shifts by at most 0.01 eV, or 2% of their mean size. Between gases, such shifts were within about 5% of those of PySCF with all electrons, though each metal had only two or three gases. No larger cell was tried, and no second code has repeated a film. Against hydroxyls' measured O 1s shifts in eight crystalline hydroxides and oxyhydroxides, r²SCAN's were 14% (0.16 eV) off on average, mostly too small, which passes our bar of 25%. LAK's and HSE06's were 12% off. In amorphous InGaZnO₄, ZnGa₂O₄ and ZnAl₂O₄, seven separations of O 1s from a metal's line, less the same in that metal's own oxide, were 92% (0.23 eV) off in r²SCAN, which misses that bar, though the sources themselves scatter by 0.1 to 0.3 eV. The shifts of metal–metal bonds in GaSe and InSe had the right sign and were 33% too small, but are too few for a test. No shift at a vacancy or a hydride was checked."], "members": [{"member": "cell 1, site 110, O 73 (GaZn)", "note": "Its form leaves a lasting rearrangement of the film. Its form is of a sort that in HSE06 is almost never as stable as charge +1, except in Ga-rich films with no In.", "r²SCAN": 0.4, "LAK": 0.48, "HSE06": 0.38}, {"member": "cell 1, site 118, O 116 (GaZn2)", "note": "Its form lies over another that a wider search found at its site. Its form is of a sort that in HSE06 is almost never as stable as charge +1, except in Ga-rich films with no In.", "r²SCAN": 0.88, "LAK": 0.98, "HSE06": 0.86}, {"member": "cell 1, site 138, O 87 (GaZn)", "note": "Its form is shallow in r²SCAN, and may ionise in a larger cell. Its form leaves a lasting rearrangement of the film. Its form is of a sort that in HSE06 is almost never as stable as charge +1, except in Ga-rich films with no In.", "r²SCAN": 0.63, "LAK": 0.74, "HSE06": 0.62}, {"member": "cell 1, site 151, O 119 (GaZn)", "note": "Its form leaves a lasting rearrangement of the film. Its form is of a sort that in HSE06 is almost never as stable as charge +1, except in Ga-rich films with no In.", "r²SCAN": 0.99, "LAK": 1.09, "HSE06": 1.0}, {"member": "cell 2, site 102, O 78 (GaZn)", "note": "Its form leaves a lasting rearrangement of the film. Its form is of a sort that in HSE06 is almost never as stable as charge +1, except in Ga-rich films with no In.", "r²SCAN": 0.68, "LAK": 0.8, "HSE06": 0.67}, {"member": "cell 2, site 115, O 150 (Zn3)", "note": "Its form is shallow in r²SCAN, and may ionise in a larger cell. Its form leaves a lasting rearrangement of the film. Its form lies over another that a wider search found at its site. Its form is of a sort that in HSE06 is almost never as stable as charge +1, except in Ga-rich films with no In.", "r²SCAN": 1.22, "LAK": 1.33, "HSE06": 1.21}, {"member": "cell 2, site 155, O 114 (GaZn)", "note": "Its form leaves a lasting rearrangement of the film. Its form is of a sort that in HSE06 is almost never as stable as charge +1, except in Ga-rich films with no In.", "r²SCAN": 1.0, "LAK": 1.14, "HSE06": 1.03}, {"member": "cell 2, site 98, O 75 (GaZn)", "note": "Its form leaves a lasting rearrangement of the film. Its form is of a sort that in HSE06 is almost never as stable as charge +1, except in Ga-rich films with no In.", "r²SCAN": 1.19, "LAK": 1.32, "HSE06": 1.21}, {"member": "cell 3, site 128, O 124 (GaZn2)", "note": "Its form leaves a lasting rearrangement of the film. Its form is of a sort that in HSE06 is almost never as stable as charge +1, except in Ga-rich films with no In.", "r²SCAN": 0.94, "LAK": 1.04, "HSE06": 0.95}, {"member": "cell 3, site 78, O 115 (Zn2)", "note": "Its form leaves a lasting rearrangement of the film. Its form is of a sort that in HSE06 is almost never as stable as charge +1, except in Ga-rich films with no In.", "LAK": 0.84}, {"member": "cell 3, site 80, O 112 (GaZn)", "note": "Its form is of a sort that in HSE06 is almost never as stable as charge +1, except in Ga-rich films with no In.", "r²SCAN": 1.4, "LAK": 1.52, "HSE06": 1.43}, {"member": "cell 3, site 89, O 120 (Zn3)", "note": "Its form leaves a lasting rearrangement of the film. Its form is of a sort that in HSE06 is almost never as stable as charge +1, except in Ga-rich films with no In.", "r²SCAN": 1.24, "LAK": 1.32, "HSE06": 1.25}, {"member": "cell 4, site 106, O 118 (Zn3)", "note": "Its form lies over another that a wider search found at its site. Its form is of a sort that in HSE06 is almost never as stable as charge +1, except in Ga-rich films with no In.", "r²SCAN": 0.04, "LAK": 0.09, "HSE06": -0.01}, {"member": "cell 4, site 148, O 151 (Zn2)", "note": "Its form leaves a lasting rearrangement of the film. Its form is of a sort that in HSE06 is almost never as stable as charge +1, except in Ga-rich films with no In.", "r²SCAN": 0.84, "LAK": 0.95, "HSE06": 0.85}, {"member": "cell 4, site 72, O 146 (GaZn)", "note": "Its form leaves a lasting rearrangement of the film. Its form is of a sort that in HSE06 is almost never as stable as charge +1, except in Ga-rich films with no In.", "LAK": 0.96, "HSE06": 0.84}, {"member": "cell 4, site 82, O 137 (Zn2)", "note": "Its form leaves a lasting rearrangement of the film. Its form lies over another that a wider search found at its site. Its form is of a sort that in HSE06 is almost never as stable as charge +1, except in Ga-rich films with no In.", "r²SCAN": 0.03, "LAK": 0.16, "HSE06": 0.0}, {"member": "cell 5, site 101, O 132 (GaZn2)", "note": "Its form is of a sort that in HSE06 is almost never as stable as charge +1, except in Ga-rich films with no In.", "r²SCAN": 0.52, "LAK": 0.59, "HSE06": 0.51}, {"member": "cell 5, site 148, O 133 (Zn3)", "note": "Its form leaves a lasting rearrangement of the film. Its form is of a sort that in HSE06 is almost never as stable as charge +1, except in Ga-rich films with no In.", "r²SCAN": 0.86, "LAK": 0.94, "HSE06": 0.85}, {"member": "cell 5, site 79, O 87 (Zn2)", "note": "Its form leaves a lasting rearrangement of the film. Its form is of a sort that in HSE06 is almost never as stable as charge +1, except in Ga-rich films with no In.", "r²SCAN": 0.38, "LAK": 0.47, "HSE06": 0.37}, {"member": "cell 5, site 85, O 128 (GaZn)", "note": "Its form is of a sort that in HSE06 is almost never as stable as charge +1, except in Ga-rich films with no In.", "r²SCAN": 0.95, "LAK": 1.07}, {"note": "Its form is of a sort that in HSE06 is almost never as stable as charge +1, except in Ga-rich films with no In.", "r²SCAN": 1.06, "LAK": 1.14, "HSE06": 1.07}, {"member": "cell 6, site 135, O 116 (Ga2Zn)", "note": "Its form leaves a lasting rearrangement of the film. Its form lies over another that a wider search found at its site. Its form is of a sort that in HSE06 is almost never as stable as charge +1, except in Ga-rich films with no In.", "r²SCAN": 1.25, "LAK": 1.35, "HSE06": 1.23}, {"member": "cell 6, site 135, from a search of the whole cell, O 116 (GaZn)", "note": "Its form leaves a lasting rearrangement of the film. Its form is of a sort that in HSE06 is almost never as stable as charge +1, except in Ga-rich films with no In.", "r²SCAN": 1.45, "LAK": 1.57, "HSE06": 1.47}, {"member": "cell 6, site 87, O 153 (GaZn)", "note": "Its form is of a sort that in HSE06 is almost never as stable as charge +1, except in Ga-rich films with no In.", "r²SCAN": 1.0, "LAK": 1.12, "HSE06": 1.01}, {"member": "cell 6, site 89, O 104 (GaZn2)", "note": "Its form leaves a lasting rearrangement of the film. Its form is of a sort that in HSE06 is almost never as stable as charge +1, except in Ga-rich films with no In.", "r²SCAN": 0.57, "LAK": 0.67, "HSE06": 0.55}, {"member": "cell 7, site 116, O 105 (Zn2)", "note": "Its form is of a sort that in HSE06 is almost never as stable as charge +1, except in Ga-rich films with no In.", "r²SCAN": 1.03, "LAK": 1.13, "HSE06": 1.04}, {"member": "cell 7, site 150, O 119 (GaZn)", "note": "Its form is of a sort that in HSE06 is almost never as stable as charge +1, except in Ga-rich films with no In.", "r²SCAN": 0.13, "LAK": 0.25, "HSE06": 0.11}, {"member": "cell 7, site 82, O 89 (Zn2)", "note": "Its form is of a sort that in HSE06 is almost never as stable as charge +1, except in Ga-rich films with no In.", "r²SCAN": 0.5, "LAK": 0.59, "HSE06": 0.47}, {"member": "cell 7, site 87, O 140 (GaZn2)", "note": "Its form leaves a lasting rearrangement of the film. Its form is of a sort that in HSE06 is almost never as stable as charge +1, except in Ga-rich films with no In.", "r²SCAN": 1.65, "LAK": 1.75, "HSE06": 1.67}, {"member": "cell 8, site 138, O 158 (Zn3)", "note": "Its form is of a sort that in HSE06 is almost never as stable as charge +1, except in Ga-rich films with no In.", "r²SCAN": 0.28, "LAK": 0.35, "HSE06": 0.24}, {"member": "cell 8, site 152, O 148 (GaZn2)", "note": "Its form leaves a lasting rearrangement of the film. Its form is of a sort that in HSE06 is almost never as stable as charge +1, except in Ga-rich films with no In.", "r²SCAN": 1.6, "LAK": 1.69, "HSE06": 1.62}, {"note": "Its form lies over another that a wider search found at its site. Its form is of a sort that in HSE06 is almost never as stable as charge +1, except in Ga-rich films with no In."}, {"member": "cell 8, site 98, O 88 (Zn3)", "note": "Its form leaves a lasting rearrangement of the film. Its form is of a sort that in HSE06 is almost never as stable as charge +1, except in Ga-rich films with no In.", "r²SCAN": 0.14, "LAK": 0.23, "HSE06": 0.09}]}, {"quantity": "the O 1s shift of the most changed O within 4 Å at charge −1, with the hole, in eV", "methods_and_checks": ["Plane-wave PAW DFT in VASP 6.6.1, with the potentials In_d, Ga_d_GW, Zn, O and H, at 450 eV, in a periodic amorphous cell of about 72 metal atoms, made self-consistent at the one k-point (¼, ¼, ¼). Each run begins with a rough one in PBEsol, which in a charged cell gives a BRMIX warning, as it starts from neutral atoms. Every run is a single point at a structure that r²SCAN relaxed in our DFT code, in a cell that a learned potential had quenched. A defect's structure is a minimum from a search about one site. It needn't be the lowest there, nor its charge the stable one. The cell has one defect for about 100 O, and a uniform background cancels any charge. Its O are matched to the perfect film's by the least movement, which also names any vacant site, and a distance from the defect is from the nearest of that site and its H. r²SCAN and LAK are meta-GGAs, and HSE06 is a screened hybrid. A shift is a core electron's binding energy, as XPS sees it, less its element's mean in the perfect cell. An initial-state shift has no hole, and is that of the depth of r²SCAN's 1s level, for the metals too. A shift with the hole comes from the cost in total energy of taking an electron from one atom's O 1s, In 3d, Ga 2p or Zn 2p shell and out of the cell, while the valence electrons relax, without spin, and the atoms and the other core electrons are held. That cost less the 1s level's depth is set against its mean over eight O, or two atoms of that metal, drawn at random from the perfect cell, and the difference is added to the initial-state shift. A defect's cell is aligned with the perfect one on the levels of the half of the atoms that lie furthest from the defect. The atoms described are any hydroxyl's O, the nearest metal to any H on metal and, where electrons are trapped, the nearby metal or pair of metals whose spheres gain most s electrons in r²SCAN. Beside an H, those must also match the metals that hold the electrons in our DFT code. If that leaves no O or no metal, the most changed one is added, which is that within 4 Å whose 1s level the defect moves most, up or down. In, Ga and Zn count as bonded to O within 2.65, 2.35 and 2.5 Å, and to H within 2.45, 2.2 and 2.25, and H to O within 1.3. An initial-state shift can have the wrong sign beside a defect: in our first 450 or so defects, r²SCAN's hole added 0.4 to 1.0 eV at a hydroxyl, and took 0.3 to 1.0 eV from a metal with trapped electrons, 0.2 ± 0.1 from a hydride's metal and 0.1 ± 0.2 from an O beside a vacancy. Beside a charged defect that was alone, with no free carriers, the shifts would be roughly 0.2 eV higher for each positive charge and lower for each negative one, which can be 100% of them, and that isn't added. The few drawn atoms leave the zero of the shifts with a hole unsure by about 0.04 eV, or 8% of a shift of 0.5 eV. In five defects' cells, a cutoff of 600 eV or four k-points moved r²SCAN's shifts by at most 0.01 eV, or 2% of their mean size. Between gases, such shifts were within about 5% of those of PySCF with all electrons, though each metal had only two or three gases. No larger cell was tried, and no second code has repeated a film. Against hydroxyls' measured O 1s shifts in eight crystalline hydroxides and oxyhydroxides, r²SCAN's were 14% (0.16 eV) off on average, mostly too small, which passes our bar of 25%. LAK's and HSE06's were 12% off. In amorphous InGaZnO₄, ZnGa₂O₄ and ZnAl₂O₄, seven separations of O 1s from a metal's line, less the same in that metal's own oxide, were 92% (0.23 eV) off in r²SCAN, which misses that bar, though the sources themselves scatter by 0.1 to 0.3 eV. The shifts of metal–metal bonds in GaSe and InSe had the right sign and were 33% too small, but are too few for a test. No shift at a vacancy or a hydride was checked."], "members": [{"member": "cell 1, site 110, O 97 (GaZn3)", "note": "Its form leaves a lasting rearrangement of the film. Its form is of a sort that usually isn't the lowest at this charge.", "r²SCAN": 0.26, "LAK": 0.25, "HSE06": 0.25}, {"member": "cell 1, site 118, O 122 (GaZn3)", "note": "Its form is of a sort that usually isn't the lowest at this charge.", "r²SCAN": -0.52, "LAK": -0.55, "HSE06": -0.56}, {"member": "cell 1, site 138, O 138 (Ga2Zn2)", "note": "Its form is of a sort that usually isn't the lowest at this charge.", "r²SCAN": -0.15, "LAK": -0.16, "HSE06": -0.15}, {"member": "cell 1, site 151, O 152 (GaZn2)", "note": "Its form is of a sort that usually isn't the lowest at this charge.", "r²SCAN": -0.57, "LAK": -0.6, "HSE06": -0.6}, {"member": "cell 2, site 102, O 136 (Ga2Zn)", "note": "Its form is of a sort that usually isn't the lowest at this charge.", "r²SCAN": -0.87, "LAK": -0.9}, {"member": "cell 2, site 115, O 120 (Ga2Zn)", "note": "Its form is of a sort that usually isn't the lowest at this charge.", "r²SCAN": -0.06, "LAK": -0.05, "HSE06": -0.04}, {"member": "cell 2, site 155, O 139 (Ga2Zn)", "note": "Its form is of a sort that usually isn't the lowest at this charge.", "r²SCAN": 0.02, "LAK": 0.07, "HSE06": 0.03}, {"member": "cell 2, site 98, O 122 (Ga3)", "note": "Its form is of a sort that usually isn't the lowest at this charge.", "r²SCAN": -0.23, "LAK": -0.21, "HSE06": -0.2}, {"member": "cell 3, site 128, O 151 (GaZn2)", "note": "Its form is of a sort that usually isn't the lowest at this charge.", "r²SCAN": -0.61, "LAK": -0.61, "HSE06": -0.64}, {"member": "cell 3, site 78, O 97 (Ga2Zn)", "note": "Its form is of a sort that usually isn't the lowest at this charge.", "r²SCAN": -0.68, "LAK": -0.68, "HSE06": -0.69}, {"member": "cell 3, site 80, O 151 (Ga2Zn2)", "note": "Its form is of a sort that usually isn't the lowest at this charge.", "r²SCAN": -0.45, "LAK": -0.46, "HSE06": -0.47}, {"member": "cell 3, site 89, O 156 (Zn4)", "note": "Its form leaves a lasting rearrangement of the film. Its form is of a sort that usually isn't the lowest at this charge.", "r²SCAN": -0.5, "LAK": -0.53, "HSE06": -0.54}, {"member": "cell 4, site 106, O 92 (Ga2Zn2)", "note": "Its form is of a sort that usually isn't the lowest at this charge.", "r²SCAN": 0.46, "LAK": 0.45, "HSE06": 0.46}, {"member": "cell 4, site 148, O 147 (Ga2Zn)", "note": "Its form leaves a lasting rearrangement of the film. Its form is of a sort that usually isn't the lowest at this charge."}, {"member": "cell 4, site 72, O 121 (Ga3Zn)", "note": "Its form leaves a lasting rearrangement of the film. Its form is of a sort that usually isn't the lowest at this charge.", "r²SCAN": 0.59, "LAK": 0.62, "HSE06": 0.62}, {"member": "cell 4, site 82, O 144 (GaZn2)", "note": "Its form leaves a lasting rearrangement of the film. Its form is of a sort that usually isn't the lowest at this charge.", "r²SCAN": -0.35, "LAK": -0.36, "HSE06": -0.37}, {"member": "cell 5, site 101, O 75 (GaZn3)", "note": "Its form leaves a lasting rearrangement of the film. Its form is of a sort that usually isn't the lowest at this charge.", "r²SCAN": 0.2, "HSE06": 0.22}, {"member": "cell 5, site 148, O 105 (GaZn2)", "note": "Its form is of a sort that usually isn't the lowest at this charge.", "r²SCAN": -1.37, "LAK": -1.41, "HSE06": -1.42}, {"member": "cell 5, site 79, O 147 (Ga2Zn2)", "note": "Its form leaves a lasting rearrangement of the film. Its form is of a sort that usually isn't the lowest at this charge.", "r²SCAN": -0.04, "LAK": -0.07, "HSE06": -0.05}, {"member": "cell 5, site 85, O 137 (Ga2Zn)", "note": "Its form is of a sort that usually isn't the lowest at this charge. Its form relaxes to another structure in HSE06.", "r²SCAN": 0.04, "LAK": 0.05, "HSE06": 0.07}, {"member": "cell 6, site 107, O 146 (GaZn3)", "note": "Its form is of a sort that usually isn't the lowest at this charge.", "r²SCAN": -0.52, "LAK": -0.55, "HSE06": -0.56}, {"member": "cell 6, site 135, O 125 (GaZn2)", "note": "Its form lies over another that a wider search found at its site. Its form is of a sort that usually isn't the lowest at this charge.", "r²SCAN": -0.85, "LAK": -0.88}, {"member": "cell 6, site 135, from a later search, O 127 (Zn4)", "note": "Its form is of a sort that usually isn't the lowest at this charge.", "r²SCAN": -0.42, "LAK": -0.48, "HSE06": -0.48}, {"member": "cell 6, site 87, O 153 (GaZn2)", "note": "Its form is of a sort that usually isn't the lowest at this charge.", "r²SCAN": -0.55, "LAK": -0.55, "HSE06": -0.59}, {"member": "cell 6, site 89, O 93 (Ga2Zn)", "note": "Its form is of a sort that usually isn't the lowest at this charge.", "r²SCAN": -0.59, "LAK": -0.6, "HSE06": -0.62}, {"member": "cell 7, site 116, O 128 (Ga2Zn2)", "note": "Its form is of a sort that usually isn't the lowest at this charge.", "r²SCAN": -0.82, "LAK": -0.85, "HSE06": -0.85}, {"member": "cell 7, site 150, O 160 (Ga2Zn2)", "note": "Its form is of a sort that usually isn't the lowest at this charge.", "r²SCAN": -0.8, "LAK": -0.85, "HSE06": -0.84}, {"member": "cell 7, site 82, O 89 (Ga2Zn)", "note": "Its form is of a sort that usually isn't the lowest at this charge.", "r²SCAN": -0.28, "LAK": -0.27, "HSE06": -0.28}, {"note": "Its form leaves a lasting rearrangement of the film. Its form is of a sort that usually isn't the lowest at this charge.", "r²SCAN": -0.72, "LAK": -0.76, "HSE06": -0.75}, {"member": "cell 8, site 138, O 133 (GaZn3)", "note": "Its form is of a sort that usually isn't the lowest at this charge.", "r²SCAN": -0.42, "LAK": -0.42, "HSE06": -0.46}, {"member": "cell 8, site 152, O 77 (GaZn3)", "note": "Its form is of a sort that usually isn't the lowest at this charge.", "r²SCAN": -0.45, "LAK": -0.48, "HSE06": -0.47}, {"note": "Its form lies over another that a wider search found at its site. Its form is of a sort that usually isn't the lowest at this charge.", "r²SCAN": -0.68, "LAK": -0.7}, {"note": "Its form leaves a lasting rearrangement of the film. Its form is of a sort that usually isn't the lowest at this charge.", "r²SCAN": 0.23, "LAK": 0.26, "HSE06": 0.24}, {"member": "cell 8, site 98, O 137 (GaZn2)", "note": "Its form is of a sort that usually isn't the lowest at this charge.", "r²SCAN": -0.7, "HSE06": -0.76}]}, {"quantity": "the Zn 2p shift of the nearest metal to an H on metal at charge −1, with the hole, in eV", "methods_and_checks": ["Plane-wave PAW DFT in VASP 6.6.1, with the potentials In_d, Ga_d_GW, Zn, O and H, at 450 eV, in a periodic amorphous cell of about 72 metal atoms, made self-consistent at the one k-point (¼, ¼, ¼). Each run begins with a rough one in PBEsol, which in a charged cell gives a BRMIX warning, as it starts from neutral atoms. Every run is a single point at a structure that r²SCAN relaxed in our DFT code, in a cell that a learned potential had quenched. A defect's structure is a minimum from a search about one site. It needn't be the lowest there, nor its charge the stable one. The cell has one defect for about 100 O, and a uniform background cancels any charge. Its O are matched to the perfect film's by the least movement, which also names any vacant site, and a distance from the defect is from the nearest of that site and its H. r²SCAN and LAK are meta-GGAs, and HSE06 is a screened hybrid. A shift is a core electron's binding energy, as XPS sees it, less its element's mean in the perfect cell. An initial-state shift has no hole, and is that of the depth of r²SCAN's 1s level, for the metals too. A shift with the hole comes from the cost in total energy of taking an electron from one atom's O 1s, In 3d, Ga 2p or Zn 2p shell and out of the cell, while the valence electrons relax, without spin, and the atoms and the other core electrons are held. That cost less the 1s level's depth is set against its mean over eight O, or two atoms of that metal, drawn at random from the perfect cell, and the difference is added to the initial-state shift. A defect's cell is aligned with the perfect one on the levels of the half of the atoms that lie furthest from the defect. The atoms described are any hydroxyl's O, the nearest metal to any H on metal and, where electrons are trapped, the nearby metal or pair of metals whose spheres gain most s electrons in r²SCAN. Beside an H, those must also match the metals that hold the electrons in our DFT code. If that leaves no O or no metal, the most changed one is added, which is that within 4 Å whose 1s level the defect moves most, up or down. In, Ga and Zn count as bonded to O within 2.65, 2.35 and 2.5 Å, and to H within 2.45, 2.2 and 2.25, and H to O within 1.3. An initial-state shift can have the wrong sign beside a defect: in our first 450 or so defects, r²SCAN's hole added 0.4 to 1.0 eV at a hydroxyl, and took 0.3 to 1.0 eV from a metal with trapped electrons, 0.2 ± 0.1 from a hydride's metal and 0.1 ± 0.2 from an O beside a vacancy. Beside a charged defect that was alone, with no free carriers, the shifts would be roughly 0.2 eV higher for each positive charge and lower for each negative one, which can be 100% of them, and that isn't added. The few drawn atoms leave the zero of the shifts with a hole unsure by about 0.04 eV, or 8% of a shift of 0.5 eV. In five defects' cells, a cutoff of 600 eV or four k-points moved r²SCAN's shifts by at most 0.01 eV, or 2% of their mean size. Between gases, such shifts were within about 5% of those of PySCF with all electrons, though each metal had only two or three gases. No larger cell was tried, and no second code has repeated a film. Against hydroxyls' measured O 1s shifts in eight crystalline hydroxides and oxyhydroxides, r²SCAN's were 14% (0.16 eV) off on average, mostly too small, which passes our bar of 25%. LAK's and HSE06's were 12% off. In amorphous InGaZnO₄, ZnGa₂O₄ and ZnAl₂O₄, seven separations of O 1s from a metal's line, less the same in that metal's own oxide, were 92% (0.23 eV) off in r²SCAN, which misses that bar, though the sources themselves scatter by 0.1 to 0.3 eV. The shifts of metal–metal bonds in GaSe and InSe had the right sign and were 33% too small, but are too few for a test. No shift at a vacancy or a hydride was checked."], "members": [{"member": "cell 1, site 110, Zn 57 (3 O and 1 H)", "note": "Its form leaves a lasting rearrangement of the film. Its form is of a sort that usually isn't the lowest at this charge.", "r²SCAN": 0.4, "LAK": 0.44, "HSE06": 0.38}, {"member": "cell 1, site 118, Zn 54 (4 O and 1 H)", "note": "Its form is of a sort that usually isn't the lowest at this charge.", "r²SCAN": -0.52, "LAK": -0.51, "HSE06": -0.58}, {"member": "cell 1, site 138, Zn 63 (4 O and 1 H)", "note": "Its form is of a sort that usually isn't the lowest at this charge.", "r²SCAN": -0.28, "LAK": -0.27, "HSE06": -0.34}, {"member": "cell 1, site 151, Zn 50 (3 O and 1 H)", "note": "Its form is of a sort that usually isn't the lowest at this charge.", "r²SCAN": 0.09, "LAK": 0.1, "HSE06": 0.06}, {"member": "cell 2, site 102, Zn 64 (3 O and 1 H)", "note": "Its form is of a sort that usually isn't the lowest at this charge.", "r²SCAN": 0.14, "LAK": 0.12, "HSE06": 0.13}, {"member": "cell 2, site 115, Zn 41 (3 O and 1 H)", "note": "Its form is of a sort that usually isn't the lowest at this charge.", "r²SCAN": -0.02, "LAK": -0.06, "HSE06": -0.01}, {"member": "cell 3, site 128, Zn 66 (3 O and 1 H)", "note": "Its form is of a sort that usually isn't the lowest at this charge.", "r²SCAN": -0.45, "LAK": -0.48, "HSE06": -0.5}, {"member": "cell 3, site 78, Zn 57 (3 O and 1 H)", "note": "Its form is of a sort that usually isn't the lowest at this charge.", "r²SCAN": 0.54, "LAK": 0.56, "HSE06": 0.51}, {"member": "cell 3, site 80, Zn 62 (4 O and 1 H)", "note": "Its form is of a sort that usually isn't the lowest at this charge.", "r²SCAN": 0.02, "LAK": 0.03, "HSE06": -0.02}, {"member": "cell 3, site 89, Zn 60 (3 O and 1 H)", "note": "Its form leaves a lasting rearrangement of the film. Its form is of a sort that usually isn't the lowest at this charge.", "r²SCAN": 0.08, "LAK": 0.04, "HSE06": 0.03}, {"member": "cell 4, site 72, Zn 39 (3 O and 1 H)", "note": "Its form leaves a lasting rearrangement of the film. Its form is of a sort that usually isn't the lowest at this charge.", "r²SCAN": 0.37, "LAK": 0.38, "HSE06": 0.32}, {"member": "cell 4, site 82, Zn 70 (3 O and 1 H)", "note": "Its form leaves a lasting rearrangement of the film. Its form is of a sort that usually isn't the lowest at this charge.", "r²SCAN": 0.09, "LAK": 0.02, "HSE06": 0.05}, {"member": "cell 5, site 101, Zn 68 (3 O and 1 H)", "note": "Its form leaves a lasting rearrangement of the film. Its form is of a sort that usually isn't the lowest at this charge.", "r²SCAN": 0.24, "LAK": 0.23, "HSE06": 0.23}, {"member": "cell 5, site 148, Zn 48 (3 O and 1 H)", "note": "Its form is of a sort that usually isn't the lowest at this charge.", "r²SCAN": 0.11, "LAK": 0.09, "HSE06": 0.08}, {"member": "cell 5, site 79, Zn 64 (3 O and 1 H)", "note": "Its form leaves a lasting rearrangement of the film. Its form is of a sort that usually isn't the lowest at this charge.", "r²SCAN": 0.11, "LAK": 0.09, "HSE06": 0.07}, {"member": "cell 5, site 85, Zn 54 (4 O and 1 H)", "note": "Its form is of a sort that usually isn't the lowest at this charge. Its form relaxes to another structure in HSE06.", "r²SCAN": 0.19, "LAK": 0.21, "HSE06": 0.14}, {"member": "cell 6, site 107, Zn 40 (4 O and 1 H)", "note": "Its form is of a sort that usually isn't the lowest at this charge.", "r²SCAN": -0.11, "LAK": -0.12, "HSE06": -0.16}, {"member": "cell 6, site 135, from a later search, Zn 43 (3 O and 1 H)", "note": "Its form is of a sort that usually isn't the lowest at this charge.", "r²SCAN": -0.4, "LAK": -0.46, "HSE06": -0.47}, {"member": "cell 6, site 87, Zn 49 (3 O and 1 H)", "note": "Its form is of a sort that usually isn't the lowest at this charge.", "r²SCAN": -0.09, "LAK": -0.13}, {"member": "cell 6, site 89, Zn 45 (4 O and 1 H)", "note": "Its form is of a sort that usually isn't the lowest at this charge.", "r²SCAN": -0.55, "LAK": -0.57, "HSE06": -0.63}, {"member": "cell 7, site 150, Zn 68 (4 O and 1 H)", "note": "Its form is of a sort that usually isn't the lowest at this charge.", "r²SCAN": -0.47, "LAK": -0.51, "HSE06": -0.54}, {"member": "cell 7, site 82, Zn 62 (4 O and 1 H)", "note": "Its form is of a sort that usually isn't the lowest at this charge.", "r²SCAN": -0.4, "LAK": -0.41, "HSE06": -0.46}, {"member": "cell 8, site 138, Zn 68 (3 O and 1 H)", "note": "Its form is of a sort that usually isn't the lowest at this charge.", "r²SCAN": 0.02, "LAK": 0.01, "HSE06": -0.01}, {"member": "cell 8, site 152, Zn 66 (3 O and 1 H)", "note": "Its form is of a sort that usually isn't the lowest at this charge.", "r²SCAN": -0.14}, {"member": "cell 8, site 98, Zn 41 (3 O and 1 H)", "note": "Its form is of a sort that usually isn't the lowest at this charge.", "r²SCAN": -0.25, "LAK": -0.26, "HSE06": -0.3}]}, {"quantity": "the Zn 2p shift of a metal with a share of the trapped electrons at charge −1 (with two electrons trapped on metals), with the hole, in eV", "methods_and_checks": ["Plane-wave PAW DFT in VASP 6.6.1, with the potentials In_d, Ga_d_GW, Zn, O and H, at 450 eV, in a periodic amorphous cell of about 72 metal atoms, made self-consistent at the one k-point (¼, ¼, ¼). Each run begins with a rough one in PBEsol, which in a charged cell gives a BRMIX warning, as it starts from neutral atoms. Every run is a single point at a structure that r²SCAN relaxed in our DFT code, in a cell that a learned potential had quenched. A defect's structure is a minimum from a search about one site. It needn't be the lowest there, nor its charge the stable one. The cell has one defect for about 100 O, and a uniform background cancels any charge. Its O are matched to the perfect film's by the least movement, which also names any vacant site, and a distance from the defect is from the nearest of that site and its H. r²SCAN and LAK are meta-GGAs, and HSE06 is a screened hybrid. A shift is a core electron's binding energy, as XPS sees it, less its element's mean in the perfect cell. An initial-state shift has no hole, and is that of the depth of r²SCAN's 1s level, for the metals too. A shift with the hole comes from the cost in total energy of taking an electron from one atom's O 1s, In 3d, Ga 2p or Zn 2p shell and out of the cell, while the valence electrons relax, without spin, and the atoms and the other core electrons are held. That cost less the 1s level's depth is set against its mean over eight O, or two atoms of that metal, drawn at random from the perfect cell, and the difference is added to the initial-state shift. A defect's cell is aligned with the perfect one on the levels of the half of the atoms that lie furthest from the defect. The atoms described are any hydroxyl's O, the nearest metal to any H on metal and, where electrons are trapped, the nearby metal or pair of metals whose spheres gain most s electrons in r²SCAN. Beside an H, those must also match the metals that hold the electrons in our DFT code. If that leaves no O or no metal, the most changed one is added, which is that within 4 Å whose 1s level the defect moves most, up or down. In, Ga and Zn count as bonded to O within 2.65, 2.35 and 2.5 Å, and to H within 2.45, 2.2 and 2.25, and H to O within 1.3. An initial-state shift can have the wrong sign beside a defect: in our first 450 or so defects, r²SCAN's hole added 0.4 to 1.0 eV at a hydroxyl, and took 0.3 to 1.0 eV from a metal with trapped electrons, 0.2 ± 0.1 from a hydride's metal and 0.1 ± 0.2 from an O beside a vacancy. Beside a charged defect that was alone, with no free carriers, the shifts would be roughly 0.2 eV higher for each positive charge and lower for each negative one, which can be 100% of them, and that isn't added. The few drawn atoms leave the zero of the shifts with a hole unsure by about 0.04 eV, or 8% of a shift of 0.5 eV. In five defects' cells, a cutoff of 600 eV or four k-points moved r²SCAN's shifts by at most 0.01 eV, or 2% of their mean size. Between gases, such shifts were within about 5% of those of PySCF with all electrons, though each metal had only two or three gases. No larger cell was tried, and no second code has repeated a film. Against hydroxyls' measured O 1s shifts in eight crystalline hydroxides and oxyhydroxides, r²SCAN's were 14% (0.16 eV) off on average, mostly too small, which passes our bar of 25%. LAK's and HSE06's were 12% off. In amorphous InGaZnO₄, ZnGa₂O₄ and ZnAl₂O₄, seven separations of O 1s from a metal's line, less the same in that metal's own oxide, were 92% (0.23 eV) off in r²SCAN, which misses that bar, though the sources themselves scatter by 0.1 to 0.3 eV. The shifts of metal–metal bonds in GaSe and InSe had the right sign and were 33% too small, but are too few for a test. No shift at a vacancy or a hydride was checked."], "members": [{"member": "cell 1, site 118, Zn 61 (3 O)", "note": "Its form lies over another that a wider search found at its site. Its form is of a sort that in HSE06 is almost never as stable as charge +1, except in Ga-rich films with no In.", "r²SCAN": -0.62, "LAK": -0.65}, {"member": "cell 1, site 118, Zn 71 (3 O)", "note": "Its form lies over another that a wider search found at its site. Its form is of a sort that in HSE06 is almost never as stable as charge +1, except in Ga-rich films with no In.", "r²SCAN": -0.14, "LAK": -0.14, "HSE06": -0.24}, {"member": "cell 1, site 138, Zn 42 (3 O)", "note": "Its form is shallow in r²SCAN, and may ionise in a larger cell. Its form leaves a lasting rearrangement of the film. Its form is of a sort that in HSE06 is almost never as stable as charge +1, except in Ga-rich films with no In.", "r²SCAN": -0.58, "LAK": -0.64}, {"member": "cell 2, site 102, Zn 61 (3 O)", "note": "Its form leaves a lasting rearrangement of the film. Its form is of a sort that in HSE06 is almost never as stable as charge +1, except in Ga-rich films with no In.", "r²SCAN": -0.42, "LAK": -0.48, "HSE06": -0.48}, {"member": "cell 2, site 115, Zn 50 (3 O)", "note": "Its form is shallow in r²SCAN, and may ionise in a larger cell. Its form leaves a lasting rearrangement of the film. Its form lies over another that a wider search found at its site. Its form is of a sort that in HSE06 is almost never as stable as charge +1, except in Ga-rich films with no In.", "r²SCAN": -0.7, "LAK": -0.8, "HSE06": -0.79}, {"member": "cell 2, site 115, Zn 55 (3 O)", "note": "Its form is shallow in r²SCAN, and may ionise in a larger cell. Its form leaves a lasting rearrangement of the film. Its form lies over another that a wider search found at its site. Its form is of a sort that in HSE06 is almost never as stable as charge +1, except in Ga-rich films with no In.", "r²SCAN": -0.33, "LAK": -0.36, "HSE06": -0.42}, {"member": "cell 2, site 155, Zn 68 (3 O)", "note": "Its form leaves a lasting rearrangement of the film. Its form is of a sort that in HSE06 is almost never as stable as charge +1, except in Ga-rich films with no In.", "r²SCAN": 0.1, "LAK": 0.05, "HSE06": 0.1}, {"member": "cell 2, site 155, Zn 69 (3 O)", "note": "Its form leaves a lasting rearrangement of the film. Its form is of a sort that in HSE06 is almost never as stable as charge +1, except in Ga-rich films with no In.", "r²SCAN": 0.09, "LAK": 0.05, "HSE06": 0.08}, {"member": "cell 2, site 98, Zn 44 (3 O)", "note": "Its form leaves a lasting rearrangement of the film. Its form is of a sort that in HSE06 is almost never as stable as charge +1, except in Ga-rich films with no In.", "r²SCAN": 0.3, "LAK": 0.24, "HSE06": 0.33}, {"member": "cell 2, site 98, Zn 50 (2 O)", "note": "Its form leaves a lasting rearrangement of the film. Its form is of a sort that in HSE06 is almost never as stable as charge +1, except in Ga-rich films with no In.", "r²SCAN": 0.41, "LAK": 0.34, "HSE06": 0.43}, {"member": "cell 3, site 128, Zn 52 (3 O)", "note": "Its form leaves a lasting rearrangement of the film. Its form is of a sort that in HSE06 is almost never as stable as charge +1, except in Ga-rich films with no In.", "r²SCAN": 0.68, "LAK": 0.68, "HSE06": 0.65}, {"member": "cell 3, site 78, Zn 56 (3 O)", "note": "Its form leaves a lasting rearrangement of the film. Its form is of a sort that in HSE06 is almost never as stable as charge +1, except in Ga-rich films with no In.", "r²SCAN": -0.38, "LAK": -0.46, "HSE06": -0.48}, {"member": "cell 3, site 89, Zn 58 (3 O)", "note": "Its form leaves a lasting rearrangement of the film. Its form is of a sort that in HSE06 is almost never as stable as charge +1, except in Ga-rich films with no In.", "r²SCAN": 0.28, "LAK": 0.26, "HSE06": 0.2}, {"member": "cell 4, site 106, Zn 36 (3 O)", "note": "Its form lies over another that a wider search found at its site. Its form is of a sort that in HSE06 is almost never as stable as charge +1, except in Ga-rich films with no In.", "r²SCAN": -0.24, "LAK": -0.29, "HSE06": -0.35}, {"member": "cell 4, site 148, Zn 71 (2 O)", "note": "Its form leaves a lasting rearrangement of the film. Its form is of a sort that in HSE06 is almost never as stable as charge +1, except in Ga-rich films with no In.", "r²SCAN": 0.6, "LAK": 0.57, "HSE06": 0.55}, {"member": "cell 4, site 72, Zn 56 (2 O)", "note": "Its form leaves a lasting rearrangement of the film. Its form is of a sort that in HSE06 is almost never as stable as charge +1, except in Ga-rich films with no In.", "r²SCAN": 0.22, "HSE06": 0.16}, {"member": "cell 5, site 148, Zn 68 (3 O)", "note": "Its form leaves a lasting rearrangement of the film. Its form is of a sort that in HSE06 is almost never as stable as charge +1, except in Ga-rich films with no In.", "r²SCAN": -0.09, "LAK": -0.13, "HSE06": -0.19}, {"member": "cell 5, site 85, Zn 55 (3 O)", "note": "Its form is of a sort that in HSE06 is almost never as stable as charge +1, except in Ga-rich films with no In.", "r²SCAN": -0.65, "LAK": -0.74, "HSE06": -0.76}, {"member": "cell 6, site 107, Zn 62 (3 O)", "note": "Its form is of a sort that in HSE06 is almost never as stable as charge +1, except in Ga-rich films with no In.", "r²SCAN": -0.12, "HSE06": -0.23}, {"member": "cell 6, site 135, Zn 36 (3 O)", "note": "Its form leaves a lasting rearrangement of the film. Its form lies over another that a wider search found at its site. Its form is of a sort that in HSE06 is almost never as stable as charge +1, except in Ga-rich films with no In.", "r²SCAN": -0.29, "LAK": -0.34, "HSE06": -0.38}, {"member": "cell 6, site 135, from a search of the whole cell, Zn 39 (2 O)", "note": "Its form leaves a lasting rearrangement of the film. Its form is of a sort that in HSE06 is almost never as stable as charge +1, except in Ga-rich films with no In.", "r²SCAN": 0.13, "LAK": 0.1, "HSE06": 0.06}, {"member": "cell 6, site 87, Zn 62 (2 O)", "note": "Its form is of a sort that in HSE06 is almost never as stable as charge +1, except in Ga-rich films with no In.", "r²SCAN": 0.1, "LAK": 0.05, "HSE06": 0.02}, {"member": "cell 7, site 116, Zn 47 (3 O)", "note": "Its form is of a sort that in HSE06 is almost never as stable as charge +1, except in Ga-rich films with no In.", "r²SCAN": -0.06, "LAK": -0.12, "HSE06": -0.14}, {"member": "cell 7, site 87, Zn 63 (3 O)", "note": "Its form leaves a lasting rearrangement of the film. Its form is of a sort that in HSE06 is almost never as stable as charge +1, except in Ga-rich films with no In.", "r²SCAN": -0.42, "LAK": -0.51, "HSE06": -0.51}, {"member": "cell 8, site 152, Zn 58 (3 O)", "note": "Its form leaves a lasting rearrangement of the film. Its form is of a sort that in HSE06 is almost never as stable as charge +1, except in Ga-rich films with no In.", "r²SCAN": -0.01, "LAK": -0.03, "HSE06": -0.09}, {"note": "Its form lies over another that a wider search found at its site. Its form is of a sort that in HSE06 is almost never as stable as charge +1, except in Ga-rich films with no In.", "r²SCAN": 0.03, "LAK": 0.01, "HSE06": -0.04}, {"member": "cell 8, site 98, Zn 65 (3 O)", "note": "Its form leaves a lasting rearrangement of the film. Its form is of a sort that in HSE06 is almost never as stable as charge +1, except in Ga-rich films with no In.", "r²SCAN": -0.39, "LAK": -0.43, "HSE06": -0.47}]}, {"quantity": "the Zn 2p shift of the most changed metal within 4 Å at charge +1, with the hole, in eV", "methods_and_checks": ["Plane-wave PAW DFT in VASP 6.6.1, with the potentials In_d, Ga_d_GW, Zn, O and H, at 450 eV, in a periodic amorphous cell of about 72 metal atoms, made self-consistent at the one k-point (¼, ¼, ¼). Each run begins with a rough one in PBEsol, which in a charged cell gives a BRMIX warning, as it starts from neutral atoms. Every run is a single point at a structure that r²SCAN relaxed in our DFT code, in a cell that a learned potential had quenched. A defect's structure is a minimum from a search about one site. It needn't be the lowest there, nor its charge the stable one. The cell has one defect for about 100 O, and a uniform background cancels any charge. Its O are matched to the perfect film's by the least movement, which also names any vacant site, and a distance from the defect is from the nearest of that site and its H. r²SCAN and LAK are meta-GGAs, and HSE06 is a screened hybrid. A shift is a core electron's binding energy, as XPS sees it, less its element's mean in the perfect cell. An initial-state shift has no hole, and is that of the depth of r²SCAN's 1s level, for the metals too. A shift with the hole comes from the cost in total energy of taking an electron from one atom's O 1s, In 3d, Ga 2p or Zn 2p shell and out of the cell, while the valence electrons relax, without spin, and the atoms and the other core electrons are held. That cost less the 1s level's depth is set against its mean over eight O, or two atoms of that metal, drawn at random from the perfect cell, and the difference is added to the initial-state shift. A defect's cell is aligned with the perfect one on the levels of the half of the atoms that lie furthest from the defect. The atoms described are any hydroxyl's O, the nearest metal to any H on metal and, where electrons are trapped, the nearby metal or pair of metals whose spheres gain most s electrons in r²SCAN. Beside an H, those must also match the metals that hold the electrons in our DFT code. If that leaves no O or no metal, the most changed one is added, which is that within 4 Å whose 1s level the defect moves most, up or down. In, Ga and Zn count as bonded to O within 2.65, 2.35 and 2.5 Å, and to H within 2.45, 2.2 and 2.25, and H to O within 1.3. An initial-state shift can have the wrong sign beside a defect: in our first 450 or so defects, r²SCAN's hole added 0.4 to 1.0 eV at a hydroxyl, and took 0.3 to 1.0 eV from a metal with trapped electrons, 0.2 ± 0.1 from a hydride's metal and 0.1 ± 0.2 from an O beside a vacancy. Beside a charged defect that was alone, with no free carriers, the shifts would be roughly 0.2 eV higher for each positive charge and lower for each negative one, which can be 100% of them, and that isn't added. The few drawn atoms leave the zero of the shifts with a hole unsure by about 0.04 eV, or 8% of a shift of 0.5 eV. In five defects' cells, a cutoff of 600 eV or four k-points moved r²SCAN's shifts by at most 0.01 eV, or 2% of their mean size. Between gases, such shifts were within about 5% of those of PySCF with all electrons, though each metal had only two or three gases. No larger cell was tried, and no second code has repeated a film. Against hydroxyls' measured O 1s shifts in eight crystalline hydroxides and oxyhydroxides, r²SCAN's were 14% (0.16 eV) off on average, mostly too small, which passes our bar of 25%. LAK's and HSE06's were 12% off. In amorphous InGaZnO₄, ZnGa₂O₄ and ZnAl₂O₄, seven separations of O 1s from a metal's line, less the same in that metal's own oxide, were 92% (0.23 eV) off in r²SCAN, which misses that bar, though the sources themselves scatter by 0.1 to 0.3 eV. The shifts of metal–metal bonds in GaSe and InSe had the right sign and were 33% too small, but are too few for a test. No shift at a vacancy or a hydride was checked."], "members": [{"member": "cell 1, site 118, Zn 69 (4 O)", "note": "Its form leaves a lasting rearrangement of the film.", "r²SCAN": 0.76, "LAK": 0.77}, {"member": "cell 1, site 151, Zn 53 (4 O)", "HSE06": -0.21}, {"member": "cell 3, site 78, Zn 43 (4 O)", "r²SCAN": 0.57, "LAK": 0.59, "HSE06": 0.58}, {"member": "cell 3, site 80, Zn 39 (4 O)", "note": "Its form lies over another that a wider search found at its site.", "r²SCAN": 0.69}, {"member": "cell 3, site 89, Zn 60 (3 O)", "r²SCAN": 0.92, "LAK": 0.94, "HSE06": 0.94}, {"member": "cell 4, site 148, Zn 41 (4 O)", "note": "Its form lies over another that a wider search found at its site.", "r²SCAN": 0.23, "LAK": 0.21, "HSE06": 0.24}, {"member": "cell 4, site 148, from a later search, Zn 41 (4 O)", "r²SCAN": 0.02, "LAK": 0.0, "HSE06": 0.02}, {"member": "cell 4, site 82, Zn 53 (4 O)", "note": "Its form leaves a lasting rearrangement of the film.", "r²SCAN": 0.19}, {"member": "cell 5, site 101, Zn 53 (4 O)", "note": "Its form leaves a lasting rearrangement of the film.", "r²SCAN": 0.02, "LAK": 0.02, "HSE06": 0.0}, {"member": "cell 5, site 148, Zn 53 (4 O)", "note": "Its form leaves a lasting rearrangement of the film.", "r²SCAN": 0.25, "LAK": 0.25, "HSE06": 0.25}, {"member": "cell 5, site 85, Zn 64 (4 O)", "r²SCAN": 0.7, "HSE06": 0.72}, {"member": "cell 6, site 89, Zn 69 (5 O)", "note": "Its form leaves a lasting rearrangement of the film.", "r²SCAN": -0.04, "LAK": -0.02, "HSE06": -0.07}, {"member": "cell 7, site 150, Zn 68 (3 O)", "HSE06": 0.94}, {"member": "cell 8, site 98, Zn 51 (4 O)", "r²SCAN": 0.11, "LAK": 0.12, "HSE06": 0.12}]}, {"quantity": "the Ga 2p shift of the nearest metal to an H on metal at charge −1, with the hole, in eV", "methods_and_checks": ["Plane-wave PAW DFT in VASP 6.6.1, with the potentials In_d, Ga_d_GW, Zn, O and H, at 450 eV, in a periodic amorphous cell of about 72 metal atoms, made self-consistent at the one k-point (¼, ¼, ¼). Each run begins with a rough one in PBEsol, which in a charged cell gives a BRMIX warning, as it starts from neutral atoms. Every run is a single point at a structure that r²SCAN relaxed in our DFT code, in a cell that a learned potential had quenched. A defect's structure is a minimum from a search about one site. It needn't be the lowest there, nor its charge the stable one. The cell has one defect for about 100 O, and a uniform background cancels any charge. Its O are matched to the perfect film's by the least movement, which also names any vacant site, and a distance from the defect is from the nearest of that site and its H. r²SCAN and LAK are meta-GGAs, and HSE06 is a screened hybrid. A shift is a core electron's binding energy, as XPS sees it, less its element's mean in the perfect cell. An initial-state shift has no hole, and is that of the depth of r²SCAN's 1s level, for the metals too. A shift with the hole comes from the cost in total energy of taking an electron from one atom's O 1s, In 3d, Ga 2p or Zn 2p shell and out of the cell, while the valence electrons relax, without spin, and the atoms and the other core electrons are held. That cost less the 1s level's depth is set against its mean over eight O, or two atoms of that metal, drawn at random from the perfect cell, and the difference is added to the initial-state shift. A defect's cell is aligned with the perfect one on the levels of the half of the atoms that lie furthest from the defect. The atoms described are any hydroxyl's O, the nearest metal to any H on metal and, where electrons are trapped, the nearby metal or pair of metals whose spheres gain most s electrons in r²SCAN. Beside an H, those must also match the metals that hold the electrons in our DFT code. If that leaves no O or no metal, the most changed one is added, which is that within 4 Å whose 1s level the defect moves most, up or down. In, Ga and Zn count as bonded to O within 2.65, 2.35 and 2.5 Å, and to H within 2.45, 2.2 and 2.25, and H to O within 1.3. An initial-state shift can have the wrong sign beside a defect: in our first 450 or so defects, r²SCAN's hole added 0.4 to 1.0 eV at a hydroxyl, and took 0.3 to 1.0 eV from a metal with trapped electrons, 0.2 ± 0.1 from a hydride's metal and 0.1 ± 0.2 from an O beside a vacancy. Beside a charged defect that was alone, with no free carriers, the shifts would be roughly 0.2 eV higher for each positive charge and lower for each negative one, which can be 100% of them, and that isn't added. The few drawn atoms leave the zero of the shifts with a hole unsure by about 0.04 eV, or 8% of a shift of 0.5 eV. In five defects' cells, a cutoff of 600 eV or four k-points moved r²SCAN's shifts by at most 0.01 eV, or 2% of their mean size. Between gases, such shifts were within about 5% of those of PySCF with all electrons, though each metal had only two or three gases. No larger cell was tried, and no second code has repeated a film. Against hydroxyls' measured O 1s shifts in eight crystalline hydroxides and oxyhydroxides, r²SCAN's were 14% (0.16 eV) off on average, mostly too small, which passes our bar of 25%. LAK's and HSE06's were 12% off. In amorphous InGaZnO₄, ZnGa₂O₄ and ZnAl₂O₄, seven separations of O 1s from a metal's line, less the same in that metal's own oxide, were 92% (0.23 eV) off in r²SCAN, which misses that bar, though the sources themselves scatter by 0.1 to 0.3 eV. The shifts of metal–metal bonds in GaSe and InSe had the right sign and were 33% too small, but are too few for a test. No shift at a vacancy or a hydride was checked."], "members": [{"member": "cell 2, site 155, Ga 28 (3 O and 1 H)", "note": "Its form is of a sort that usually isn't the lowest at this charge.", "r²SCAN": -0.38, "LAK": -0.39, "HSE06": -0.42}, {"member": "cell 2, site 98, Ga 30 (3 O and 1 H)", "note": "Its form is of a sort that usually isn't the lowest at this charge.", "r²SCAN": -0.22, "LAK": -0.26, "HSE06": -0.23}, {"member": "cell 4, site 106, Ga 4 (5 O and 1 H)", "note": "Its form is of a sort that usually isn't the lowest at this charge.", "r²SCAN": -0.26, "LAK": -0.21, "HSE06": -0.3}, {"member": "cell 4, site 148, Ga 10 (3 O and 1 H)", "note": "Its form leaves a lasting rearrangement of the film. Its form is of a sort that usually isn't the lowest at this charge.", "r²SCAN": -0.17, "HSE06": -0.24}, {"member": "cell 6, site 135, Ga 22 (3 O and 1 H)", "note": "Its form lies over another that a wider search found at its site. Its form is of a sort that usually isn't the lowest at this charge.", "r²SCAN": -0.47, "LAK": -0.45, "HSE06": -0.51}, {"member": "cell 7, site 116, Ga 35 (3 O and 1 H)", "note": "Its form is of a sort that usually isn't the lowest at this charge.", "r²SCAN": -0.3, "LAK": -0.3, "HSE06": -0.33}, {"member": "cell 7, site 87, Ga 11 (3 O and 1 H)", "note": "Its form leaves a lasting rearrangement of the film. Its form is of a sort that usually isn't the lowest at this charge.", "LAK": 0.17}, {"note": "Its form lies over another that a wider search found at its site. Its form is of a sort that usually isn't the lowest at this charge.", "r²SCAN": -0.49, "LAK": -0.44, "HSE06": -0.52}, {"note": "Its form leaves a lasting rearrangement of the film. Its form is of a sort that usually isn't the lowest at this charge.", "r²SCAN": -0.23, "HSE06": -0.25}]}]}